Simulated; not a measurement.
{"series": "XPS shifts: added H atoms in amorphous In–Ga–Zn oxides with In:Ga = 2:1", "what_changes": "Zn's share of the cations, and the rate of cooling where the members' names differ in it", "about": "These values are gathered from the members' own records, and the series may have further members that aren't given here. A pair of members is compared in the methods that have both. The methods disagree on it if two put it in opposite orders, each by more than any stated margin, and it's otherwise too close to tell if one is within that margin. Signs are counted likewise. A percentage is null where the mean size is within the margin. Agreement between methods doesn't show that they're right.", "quantities": [{"quantity": "the mean over a film of the Ga 2p shift of a metal with a share of the trapped electrons at charge −1 (with two electrons trapped on metals), with the hole, in eV", "methods_and_checks": ["Plane-wave PAW DFT in VASP 6.6.1, with the potentials In_d, Ga_d_GW, Zn, O and H, at 450 eV, in a periodic amorphous cell of about 72 metal atoms, made self-consistent at the one k-point (¼, ¼, ¼). Each run begins with a rough one in PBEsol, which in a charged cell gives a BRMIX warning, as it starts from neutral atoms. Every run is a single point at a structure that r²SCAN relaxed in our DFT code, in a cell that a learned potential had quenched. A defect's structure is a minimum from a search about one site. It needn't be the lowest there, nor its charge the stable one. The cell has one defect for about 100 O, and a uniform background cancels any charge. Its O are matched to the perfect film's by the least movement, which also names any vacant site, and a distance from the defect is from the nearest of that site and its H. r²SCAN and LAK are meta-GGAs, and HSE06 is a screened hybrid. A shift is a core electron's binding energy, as XPS sees it, less its element's mean in the perfect cell. An initial-state shift has no hole, and is that of the depth of r²SCAN's 1s level, for the metals too. A shift with the hole comes from the cost in total energy of taking an electron from one atom's O 1s, In 3d, Ga 2p or Zn 2p shell and out of the cell, while the valence electrons relax, without spin, and the atoms and the other core electrons are held. That cost less the 1s level's depth is set against its mean over eight O, or two atoms of that metal, drawn at random from the perfect cell, and the difference is added to the initial-state shift. A defect's cell is aligned with the perfect one on the levels of the half of the atoms that lie furthest from the defect. The atoms described are any hydroxyl's O, the nearest metal to any H on metal and, where electrons are trapped, the nearby metal or pair of metals whose spheres gain most s electrons in r²SCAN. Beside an H, those must also match the metals that hold the electrons in our DFT code. If that leaves no O or no metal, the most changed one is added, which is that within 4 Å whose 1s level the defect moves most, up or down. In, Ga and Zn count as bonded to O within 2.65, 2.35 and 2.5 Å, and to H within 2.45, 2.2 and 2.25, and H to O within 1.3. An initial-state shift can have the wrong sign beside a defect: in our first 450 or so defects, r²SCAN's hole added 0.4 to 1.0 eV at a hydroxyl, and took 0.3 to 1.0 eV from a metal with trapped electrons, 0.2 ± 0.1 from a hydride's metal and 0.1 ± 0.2 from an O beside a vacancy. Beside a charged defect that was alone, with no free carriers, the shifts would be roughly 0.2 eV higher for each positive charge and lower for each negative one, which can be 100% of them, and that isn't added. The few drawn atoms leave the zero of the shifts with a hole unsure by about 0.04 eV, or 8% of a shift of 0.5 eV. In five defects' cells, a cutoff of 600 eV or four k-points moved r²SCAN's shifts by at most 0.01 eV, or 2% of their mean size. Between gases, such shifts were within about 5% of those of PySCF with all electrons, though each metal had only two or three gases. No larger cell was tried, and no second code has repeated a film. Against hydroxyls' measured O 1s shifts in eight crystalline hydroxides and oxyhydroxides, r²SCAN's were 14% (0.16 eV) off on average, mostly too small, which passes our bar of 25%. LAK's and HSE06's were 12% off. In amorphous InGaZnO₄, ZnGa₂O₄ and ZnAl₂O₄, seven separations of O 1s from a metal's line, less the same in that metal's own oxide, were 92% (0.23 eV) off in r²SCAN, which misses that bar, though the sources themselves scatter by 0.1 to 0.3 eV. The shifts of metal–metal bonds in GaSe and InSe had the right sign and were 33% too small, but are too few for a test. No shift at a vacancy or a hydride was checked. Sites with no such form, which can be most of them, give no value. Two sites that lead to one form count once, and a quantity is over those that have it in all its methods. The methods share their atoms, so they can agree on a difference that is only the sample's scatter."], "members": [{"member": "In:Ga:Zn = 2:1:0, cooled at 10 K/ps", "note": "Over 10 values, with a standard error of about 0.07. In 6, the form is shallow in r²SCAN, and may ionise in a larger cell. In 6, the form leaves a lasting rearrangement of the film. In 10, the form is of a sort that in HSE06 is almost never as stable as charge +1, except in Ga-rich films with no In. In 3, the form lies over another that a wider search found at its site. In 1, the form relaxes to another structure in HSE06.", "r²SCAN": -0.5, "LAK": -0.56, "HSE06": -0.55}, {"member": "In:Ga:Zn = 2:1:1, cooled at 10 K/ps", "note": "Over 5 values, with a standard error of about 0.13. In 2, the form is shallow in r²SCAN, and may ionise in a larger cell. In 3, the form leaves a lasting rearrangement of the film. In 5, the form is of a sort that in HSE06 is almost never as stable as charge +1, except in Ga-rich films with no In. In 1, the form lies over another that a wider search found at its site. In 1, the form relaxes to another structure in HSE06.", "r²SCAN": -0.44, "LAK": -0.48}, {"member": "In:Ga:Zn = 4:2:3, cooled at 10 K/ps", "note": "Over 4 values, with a standard error of about 0.10. In 1, the form lies over another that a wider search found at its site. In 4, the form is of a sort that in HSE06 is almost never as stable as charge +1, except in Ga-rich films with no In. In 1, the form leaves a lasting rearrangement of the film.", "r²SCAN": -0.35, "LAK": -0.39}, {"member": "In:Ga:Zn = 2:1:2, cooled at 10 K/ps", "note": "Over 4 values, with a standard error of about 0.14. In 1, the form is shallow in r²SCAN, and may ionise in a larger cell. In 3, the form leaves a lasting rearrangement of the film. In 4, the form is of a sort that in HSE06 is almost never as stable as charge +1, except in Ga-rich films with no In.", "r²SCAN": -0.36, "LAK": -0.4}, {"member": "In:Ga:Zn = 2:1:3, cooled at 10 K/ps", "note": "Over 5 values, with a standard error of about 0.09. In 1, the form is shallow in r²SCAN, and may ionise in a larger cell. In 4, the form leaves a lasting rearrangement of the film. In 2, the form lies over another that a wider search found at its site. In 5, the form is of a sort that in HSE06 is almost never as stable as charge +1, except in Ga-rich films with no In.", "r²SCAN": -0.4, "LAK": -0.45, "HSE06": -0.44}]}, {"quantity": "the mean over a film of the Ga 2p shift of the most changed metal within 4 Å at charge +1, with the hole, in eV", "methods_and_checks": ["Plane-wave PAW DFT in VASP 6.6.1, with the potentials In_d, Ga_d_GW, Zn, O and H, at 450 eV, in a periodic amorphous cell of about 72 metal atoms, made self-consistent at the one k-point (¼, ¼, ¼). Each run begins with a rough one in PBEsol, which in a charged cell gives a BRMIX warning, as it starts from neutral atoms. Every run is a single point at a structure that r²SCAN relaxed in our DFT code, in a cell that a learned potential had quenched. A defect's structure is a minimum from a search about one site. It needn't be the lowest there, nor its charge the stable one. The cell has one defect for about 100 O, and a uniform background cancels any charge. Its O are matched to the perfect film's by the least movement, which also names any vacant site, and a distance from the defect is from the nearest of that site and its H. r²SCAN and LAK are meta-GGAs, and HSE06 is a screened hybrid. A shift is a core electron's binding energy, as XPS sees it, less its element's mean in the perfect cell. An initial-state shift has no hole, and is that of the depth of r²SCAN's 1s level, for the metals too. A shift with the hole comes from the cost in total energy of taking an electron from one atom's O 1s, In 3d, Ga 2p or Zn 2p shell and out of the cell, while the valence electrons relax, without spin, and the atoms and the other core electrons are held. That cost less the 1s level's depth is set against its mean over eight O, or two atoms of that metal, drawn at random from the perfect cell, and the difference is added to the initial-state shift. A defect's cell is aligned with the perfect one on the levels of the half of the atoms that lie furthest from the defect. The atoms described are any hydroxyl's O, the nearest metal to any H on metal and, where electrons are trapped, the nearby metal or pair of metals whose spheres gain most s electrons in r²SCAN. Beside an H, those must also match the metals that hold the electrons in our DFT code. If that leaves no O or no metal, the most changed one is added, which is that within 4 Å whose 1s level the defect moves most, up or down. In, Ga and Zn count as bonded to O within 2.65, 2.35 and 2.5 Å, and to H within 2.45, 2.2 and 2.25, and H to O within 1.3. An initial-state shift can have the wrong sign beside a defect: in our first 450 or so defects, r²SCAN's hole added 0.4 to 1.0 eV at a hydroxyl, and took 0.3 to 1.0 eV from a metal with trapped electrons, 0.2 ± 0.1 from a hydride's metal and 0.1 ± 0.2 from an O beside a vacancy. Beside a charged defect that was alone, with no free carriers, the shifts would be roughly 0.2 eV higher for each positive charge and lower for each negative one, which can be 100% of them, and that isn't added. The few drawn atoms leave the zero of the shifts with a hole unsure by about 0.04 eV, or 8% of a shift of 0.5 eV. In five defects' cells, a cutoff of 600 eV or four k-points moved r²SCAN's shifts by at most 0.01 eV, or 2% of their mean size. Between gases, such shifts were within about 5% of those of PySCF with all electrons, though each metal had only two or three gases. No larger cell was tried, and no second code has repeated a film. Against hydroxyls' measured O 1s shifts in eight crystalline hydroxides and oxyhydroxides, r²SCAN's were 14% (0.16 eV) off on average, mostly too small, which passes our bar of 25%. LAK's and HSE06's were 12% off. In amorphous InGaZnO₄, ZnGa₂O₄ and ZnAl₂O₄, seven separations of O 1s from a metal's line, less the same in that metal's own oxide, were 92% (0.23 eV) off in r²SCAN, which misses that bar, though the sources themselves scatter by 0.1 to 0.3 eV. The shifts of metal–metal bonds in GaSe and InSe had the right sign and were 33% too small, but are too few for a test. No shift at a vacancy or a hydride was checked. Sites with no such form, which can be most of them, give no value. Two sites that lead to one form count once, and a quantity is over those that have it in all its methods. The methods share their atoms, so they can agree on a difference that is only the sample's scatter."], "members": [{"member": "In:Ga:Zn = 2:1:0, cooled at 10 K/ps", "note": "Over 14 values, with a standard error of about 0.04. In 1, the form lies over another that a wider search found at its site. In 1, the form leaves a lasting rearrangement of the film.", "LAK": 0.17}, {"member": "In:Ga:Zn = 2:1:1, cooled at 10 K/ps", "note": "Over 7 values, with a standard error of about 0.11. In 1, the form leaves a lasting rearrangement of the film. In 1, the form lies over another that a wider search found at its site.", "r²SCAN": 0.27, "LAK": 0.29, "HSE06": 0.29}, {"member": "In:Ga:Zn = 2:1:3, cooled at 10 K/ps", "note": "Over 4 values, with a standard error of about 0.11. In 1, the form leaves a lasting rearrangement of the film. In 1, the form lies over another that a wider search found at its site.", "r²SCAN": 0.14, "HSE06": 0.14}]}, {"quantity": "the mean over a film of the Ga 2p shift of the nearest metal to an H on metal at charge −1, with the hole, in eV", "methods_and_checks": ["Plane-wave PAW DFT in VASP 6.6.1, with the potentials In_d, Ga_d_GW, Zn, O and H, at 450 eV, in a periodic amorphous cell of about 72 metal atoms, made self-consistent at the one k-point (¼, ¼, ¼). Each run begins with a rough one in PBEsol, which in a charged cell gives a BRMIX warning, as it starts from neutral atoms. Every run is a single point at a structure that r²SCAN relaxed in our DFT code, in a cell that a learned potential had quenched. A defect's structure is a minimum from a search about one site. It needn't be the lowest there, nor its charge the stable one. The cell has one defect for about 100 O, and a uniform background cancels any charge. Its O are matched to the perfect film's by the least movement, which also names any vacant site, and a distance from the defect is from the nearest of that site and its H. r²SCAN and LAK are meta-GGAs, and HSE06 is a screened hybrid. A shift is a core electron's binding energy, as XPS sees it, less its element's mean in the perfect cell. An initial-state shift has no hole, and is that of the depth of r²SCAN's 1s level, for the metals too. A shift with the hole comes from the cost in total energy of taking an electron from one atom's O 1s, In 3d, Ga 2p or Zn 2p shell and out of the cell, while the valence electrons relax, without spin, and the atoms and the other core electrons are held. That cost less the 1s level's depth is set against its mean over eight O, or two atoms of that metal, drawn at random from the perfect cell, and the difference is added to the initial-state shift. A defect's cell is aligned with the perfect one on the levels of the half of the atoms that lie furthest from the defect. The atoms described are any hydroxyl's O, the nearest metal to any H on metal and, where electrons are trapped, the nearby metal or pair of metals whose spheres gain most s electrons in r²SCAN. Beside an H, those must also match the metals that hold the electrons in our DFT code. If that leaves no O or no metal, the most changed one is added, which is that within 4 Å whose 1s level the defect moves most, up or down. In, Ga and Zn count as bonded to O within 2.65, 2.35 and 2.5 Å, and to H within 2.45, 2.2 and 2.25, and H to O within 1.3. An initial-state shift can have the wrong sign beside a defect: in our first 450 or so defects, r²SCAN's hole added 0.4 to 1.0 eV at a hydroxyl, and took 0.3 to 1.0 eV from a metal with trapped electrons, 0.2 ± 0.1 from a hydride's metal and 0.1 ± 0.2 from an O beside a vacancy. Beside a charged defect that was alone, with no free carriers, the shifts would be roughly 0.2 eV higher for each positive charge and lower for each negative one, which can be 100% of them, and that isn't added. The few drawn atoms leave the zero of the shifts with a hole unsure by about 0.04 eV, or 8% of a shift of 0.5 eV. In five defects' cells, a cutoff of 600 eV or four k-points moved r²SCAN's shifts by at most 0.01 eV, or 2% of their mean size. Between gases, such shifts were within about 5% of those of PySCF with all electrons, though each metal had only two or three gases. No larger cell was tried, and no second code has repeated a film. Against hydroxyls' measured O 1s shifts in eight crystalline hydroxides and oxyhydroxides, r²SCAN's were 14% (0.16 eV) off on average, mostly too small, which passes our bar of 25%. LAK's and HSE06's were 12% off. In amorphous InGaZnO₄, ZnGa₂O₄ and ZnAl₂O₄, seven separations of O 1s from a metal's line, less the same in that metal's own oxide, were 92% (0.23 eV) off in r²SCAN, which misses that bar, though the sources themselves scatter by 0.1 to 0.3 eV. The shifts of metal–metal bonds in GaSe and InSe had the right sign and were 33% too small, but are too few for a test. No shift at a vacancy or a hydride was checked. Sites with no such form, which can be most of them, give no value. Two sites that lead to one form count once, and a quantity is over those that have it in all its methods. The methods share their atoms, so they can agree on a difference that is only the sample's scatter."], "members": [{"member": "In:Ga:Zn = 2:1:0, cooled at 10 K/ps", "note": "Over 11 values, with a standard error of about 0.07. In 11, the form is of a sort that usually isn't the lowest at this charge. In 3, the form leaves a lasting rearrangement of the film. In 2, the form relaxes to another structure in HSE06.", "r²SCAN": -0.33, "LAK": -0.35, "HSE06": -0.36}, {"member": "In:Ga:Zn = 2:1:1, cooled at 10 K/ps", "note": "Over 8 values, with a standard error of about 0.12. In 8, the form is of a sort that usually isn't the lowest at this charge. In 2, the form leaves a lasting rearrangement of the film."}, {"member": "In:Ga:Zn = 2:1:2, cooled at 10 K/ps", "note": "Over 5 values, with a standard error of about 0.08. In 5, the form is of a sort that usually isn't the lowest at this charge. In 2, the form leaves a lasting rearrangement of the film.", "r²SCAN": -0.08, "LAK": -0.06, "HSE06": -0.09}, {"member": "In:Ga:Zn = 2:1:3, cooled at 10 K/ps", "note": "Over 5 values, with a standard error of about 0.12. In 5, the form is of a sort that usually isn't the lowest at this charge. In 1, the form lies over another that a wider search found at its site. In 2, the form leaves a lasting rearrangement of the film."}]}, {"quantity": "the mean over a film of the In 3d shift of a metal with a share of the trapped electrons at charge −1 (with two electrons trapped on metals), with the hole, in eV", "methods_and_checks": ["Plane-wave PAW DFT in VASP 6.6.1, with the potentials In_d, Ga_d_GW, Zn, O and H, at 450 eV, in a periodic amorphous cell of about 72 metal atoms, made self-consistent at the one k-point (¼, ¼, ¼). Each run begins with a rough one in PBEsol, which in a charged cell gives a BRMIX warning, as it starts from neutral atoms. Every run is a single point at a structure that r²SCAN relaxed in our DFT code, in a cell that a learned potential had quenched. A defect's structure is a minimum from a search about one site. It needn't be the lowest there, nor its charge the stable one. The cell has one defect for about 100 O, and a uniform background cancels any charge. Its O are matched to the perfect film's by the least movement, which also names any vacant site, and a distance from the defect is from the nearest of that site and its H. r²SCAN and LAK are meta-GGAs, and HSE06 is a screened hybrid. A shift is a core electron's binding energy, as XPS sees it, less its element's mean in the perfect cell. An initial-state shift has no hole, and is that of the depth of r²SCAN's 1s level, for the metals too. A shift with the hole comes from the cost in total energy of taking an electron from one atom's O 1s, In 3d, Ga 2p or Zn 2p shell and out of the cell, while the valence electrons relax, without spin, and the atoms and the other core electrons are held. That cost less the 1s level's depth is set against its mean over eight O, or two atoms of that metal, drawn at random from the perfect cell, and the difference is added to the initial-state shift. A defect's cell is aligned with the perfect one on the levels of the half of the atoms that lie furthest from the defect. The atoms described are any hydroxyl's O, the nearest metal to any H on metal and, where electrons are trapped, the nearby metal or pair of metals whose spheres gain most s electrons in r²SCAN. Beside an H, those must also match the metals that hold the electrons in our DFT code. If that leaves no O or no metal, the most changed one is added, which is that within 4 Å whose 1s level the defect moves most, up or down. In, Ga and Zn count as bonded to O within 2.65, 2.35 and 2.5 Å, and to H within 2.45, 2.2 and 2.25, and H to O within 1.3. An initial-state shift can have the wrong sign beside a defect: in our first 450 or so defects, r²SCAN's hole added 0.4 to 1.0 eV at a hydroxyl, and took 0.3 to 1.0 eV from a metal with trapped electrons, 0.2 ± 0.1 from a hydride's metal and 0.1 ± 0.2 from an O beside a vacancy. Beside a charged defect that was alone, with no free carriers, the shifts would be roughly 0.2 eV higher for each positive charge and lower for each negative one, which can be 100% of them, and that isn't added. The few drawn atoms leave the zero of the shifts with a hole unsure by about 0.04 eV, or 8% of a shift of 0.5 eV. In five defects' cells, a cutoff of 600 eV or four k-points moved r²SCAN's shifts by at most 0.01 eV, or 2% of their mean size. Between gases, such shifts were within about 5% of those of PySCF with all electrons, though each metal had only two or three gases. No larger cell was tried, and no second code has repeated a film. Against hydroxyls' measured O 1s shifts in eight crystalline hydroxides and oxyhydroxides, r²SCAN's were 14% (0.16 eV) off on average, mostly too small, which passes our bar of 25%. LAK's and HSE06's were 12% off. In amorphous InGaZnO₄, ZnGa₂O₄ and ZnAl₂O₄, seven separations of O 1s from a metal's line, less the same in that metal's own oxide, were 92% (0.23 eV) off in r²SCAN, which misses that bar, though the sources themselves scatter by 0.1 to 0.3 eV. The shifts of metal–metal bonds in GaSe and InSe had the right sign and were 33% too small, but are too few for a test. No shift at a vacancy or a hydride was checked. Sites with no such form, which can be most of them, give no value. Two sites that lead to one form count once, and a quantity is over those that have it in all its methods. The methods share their atoms, so they can agree on a difference that is only the sample's scatter."], "members": [{"member": "In:Ga:Zn = 2:1:0, cooled at 10 K/ps", "note": "Over 48 values, with a standard error of about 0.04. In 48, the form is of a sort that in HSE06 is almost never as stable as charge +1, except in Ga-rich films with no In. In 5, the form relaxes to another structure in HSE06. In 22, the form is shallow in r²SCAN, and may ionise in a larger cell. In 7, the form lies over another that a wider search found at its site. In 21, the form leaves a lasting rearrangement of the film.", "r²SCAN": -0.43, "LAK": -0.45, "HSE06": -0.49}, {"member": "In:Ga:Zn = 2:1:1, cooled at 10 K/ps", "note": "Over 45 values, with a standard error of about 0.05. In 29, the form is shallow in r²SCAN, and may ionise in a larger cell. In 24, the form leaves a lasting rearrangement of the film. In 45, the form is of a sort that in HSE06 is almost never as stable as charge +1, except in Ga-rich films with no In. In 7, the form lies over another that a wider search found at its site. In 7, the form relaxes to another structure in HSE06.", "r²SCAN": -0.39}, {"member": "In:Ga:Zn = 4:2:3, cooled at 10 K/ps", "note": "Over 30 values, with a standard error of about 0.05. In 21, the form is shallow in r²SCAN, and may ionise in a larger cell. In 30, the form is of a sort that in HSE06 is almost never as stable as charge +1, except in Ga-rich films with no In. In 13, the form leaves a lasting rearrangement of the film. In 1, the form lies over another that a wider search found at its site.", "LAK": -0.5, "HSE06": -0.53}, {"member": "In:Ga:Zn = 2:1:2, cooled at 10 K/ps", "note": "Over 34 values, with a standard error of about 0.04. In 22, the form is shallow in r²SCAN, and may ionise in a larger cell. In 20, the form leaves a lasting rearrangement of the film. In 34, the form is of a sort that in HSE06 is almost never as stable as charge +1, except in Ga-rich films with no In. In 8, the form lies over another that a wider search found at its site. In 3, the form relaxes to another structure in HSE06.", "r²SCAN": -0.48, "LAK": -0.51, "HSE06": -0.57}, {"member": "In:Ga:Zn = 2:1:3, cooled at 10 K/ps", "note": "Over 29 values, with a standard error of about 0.06. In 18, the form leaves a lasting rearrangement of the film. In 29, the form is of a sort that in HSE06 is almost never as stable as charge +1, except in Ga-rich films with no In. In 13, the form is shallow in r²SCAN, and may ionise in a larger cell. In 4, the form lies over another that a wider search found at its site. In 2, the form relaxes to another structure in HSE06.", "r²SCAN": -0.43, "LAK": -0.44, "HSE06": -0.5}]}, {"quantity": "the mean over a film of the In 3d shift of the most changed metal within 4 Å at charge +1, with the hole, in eV", "methods_and_checks": ["Plane-wave PAW DFT in VASP 6.6.1, with the potentials In_d, Ga_d_GW, Zn, O and H, at 450 eV, in a periodic amorphous cell of about 72 metal atoms, made self-consistent at the one k-point (¼, ¼, ¼). Each run begins with a rough one in PBEsol, which in a charged cell gives a BRMIX warning, as it starts from neutral atoms. Every run is a single point at a structure that r²SCAN relaxed in our DFT code, in a cell that a learned potential had quenched. A defect's structure is a minimum from a search about one site. It needn't be the lowest there, nor its charge the stable one. The cell has one defect for about 100 O, and a uniform background cancels any charge. Its O are matched to the perfect film's by the least movement, which also names any vacant site, and a distance from the defect is from the nearest of that site and its H. r²SCAN and LAK are meta-GGAs, and HSE06 is a screened hybrid. A shift is a core electron's binding energy, as XPS sees it, less its element's mean in the perfect cell. An initial-state shift has no hole, and is that of the depth of r²SCAN's 1s level, for the metals too. A shift with the hole comes from the cost in total energy of taking an electron from one atom's O 1s, In 3d, Ga 2p or Zn 2p shell and out of the cell, while the valence electrons relax, without spin, and the atoms and the other core electrons are held. That cost less the 1s level's depth is set against its mean over eight O, or two atoms of that metal, drawn at random from the perfect cell, and the difference is added to the initial-state shift. A defect's cell is aligned with the perfect one on the levels of the half of the atoms that lie furthest from the defect. The atoms described are any hydroxyl's O, the nearest metal to any H on metal and, where electrons are trapped, the nearby metal or pair of metals whose spheres gain most s electrons in r²SCAN. Beside an H, those must also match the metals that hold the electrons in our DFT code. If that leaves no O or no metal, the most changed one is added, which is that within 4 Å whose 1s level the defect moves most, up or down. In, Ga and Zn count as bonded to O within 2.65, 2.35 and 2.5 Å, and to H within 2.45, 2.2 and 2.25, and H to O within 1.3. An initial-state shift can have the wrong sign beside a defect: in our first 450 or so defects, r²SCAN's hole added 0.4 to 1.0 eV at a hydroxyl, and took 0.3 to 1.0 eV from a metal with trapped electrons, 0.2 ± 0.1 from a hydride's metal and 0.1 ± 0.2 from an O beside a vacancy. Beside a charged defect that was alone, with no free carriers, the shifts would be roughly 0.2 eV higher for each positive charge and lower for each negative one, which can be 100% of them, and that isn't added. The few drawn atoms leave the zero of the shifts with a hole unsure by about 0.04 eV, or 8% of a shift of 0.5 eV. In five defects' cells, a cutoff of 600 eV or four k-points moved r²SCAN's shifts by at most 0.01 eV, or 2% of their mean size. Between gases, such shifts were within about 5% of those of PySCF with all electrons, though each metal had only two or three gases. No larger cell was tried, and no second code has repeated a film. Against hydroxyls' measured O 1s shifts in eight crystalline hydroxides and oxyhydroxides, r²SCAN's were 14% (0.16 eV) off on average, mostly too small, which passes our bar of 25%. LAK's and HSE06's were 12% off. In amorphous InGaZnO₄, ZnGa₂O₄ and ZnAl₂O₄, seven separations of O 1s from a metal's line, less the same in that metal's own oxide, were 92% (0.23 eV) off in r²SCAN, which misses that bar, though the sources themselves scatter by 0.1 to 0.3 eV. The shifts of metal–metal bonds in GaSe and InSe had the right sign and were 33% too small, but are too few for a test. No shift at a vacancy or a hydride was checked. Sites with no such form, which can be most of them, give no value. Two sites that lead to one form count once, and a quantity is over those that have it in all its methods. The methods share their atoms, so they can agree on a difference that is only the sample's scatter."], "members": [{"member": "In:Ga:Zn = 2:1:0, cooled at 10 K/ps", "note": "Over 19 values, with a standard error of about 0.06. In 3, the form leaves a lasting rearrangement of the film. In 1, the form lies over another that a wider search found at its site."}, {"member": "In:Ga:Zn = 2:1:1, cooled at 10 K/ps", "note": "Over 19 values, with a standard error of about 0.07. In 4, the form leaves a lasting rearrangement of the film. In 3, the form lies over another that a wider search found at its site."}, {"member": "In:Ga:Zn = 4:2:3, cooled at 10 K/ps", "note": "Over 10 values, with a standard error of about 0.10. In 2, the form leaves a lasting rearrangement of the film. In 2, the form relaxes to another structure in HSE06.", "HSE06": 0.17}, {"member": "In:Ga:Zn = 2:1:2, cooled at 10 K/ps", "note": "Over 12 values, with a standard error of about 0.07. In 4, the form leaves a lasting rearrangement of the film. In 3, the form lies over another that a wider search found at its site.", "r²SCAN": 0.3}, {"member": "In:Ga:Zn = 2:1:3, cooled at 10 K/ps", "note": "Over 12 values, with a standard error of about 0.10. In 1, the form lies over another that a wider search found at its site. In 2, the form leaves a lasting rearrangement of the film.", "HSE06": 0.23}]}, {"quantity": "the mean over a film of the In 3d shift of the nearest metal to an H on metal at charge −1, with the hole, in eV", "methods_and_checks": ["Plane-wave PAW DFT in VASP 6.6.1, with the potentials In_d, Ga_d_GW, Zn, O and H, at 450 eV, in a periodic amorphous cell of about 72 metal atoms, made self-consistent at the one k-point (¼, ¼, ¼). Each run begins with a rough one in PBEsol, which in a charged cell gives a BRMIX warning, as it starts from neutral atoms. Every run is a single point at a structure that r²SCAN relaxed in our DFT code, in a cell that a learned potential had quenched. A defect's structure is a minimum from a search about one site. It needn't be the lowest there, nor its charge the stable one. The cell has one defect for about 100 O, and a uniform background cancels any charge. Its O are matched to the perfect film's by the least movement, which also names any vacant site, and a distance from the defect is from the nearest of that site and its H. r²SCAN and LAK are meta-GGAs, and HSE06 is a screened hybrid. A shift is a core electron's binding energy, as XPS sees it, less its element's mean in the perfect cell. An initial-state shift has no hole, and is that of the depth of r²SCAN's 1s level, for the metals too. A shift with the hole comes from the cost in total energy of taking an electron from one atom's O 1s, In 3d, Ga 2p or Zn 2p shell and out of the cell, while the valence electrons relax, without spin, and the atoms and the other core electrons are held. That cost less the 1s level's depth is set against its mean over eight O, or two atoms of that metal, drawn at random from the perfect cell, and the difference is added to the initial-state shift. A defect's cell is aligned with the perfect one on the levels of the half of the atoms that lie furthest from the defect. The atoms described are any hydroxyl's O, the nearest metal to any H on metal and, where electrons are trapped, the nearby metal or pair of metals whose spheres gain most s electrons in r²SCAN. Beside an H, those must also match the metals that hold the electrons in our DFT code. If that leaves no O or no metal, the most changed one is added, which is that within 4 Å whose 1s level the defect moves most, up or down. In, Ga and Zn count as bonded to O within 2.65, 2.35 and 2.5 Å, and to H within 2.45, 2.2 and 2.25, and H to O within 1.3. An initial-state shift can have the wrong sign beside a defect: in our first 450 or so defects, r²SCAN's hole added 0.4 to 1.0 eV at a hydroxyl, and took 0.3 to 1.0 eV from a metal with trapped electrons, 0.2 ± 0.1 from a hydride's metal and 0.1 ± 0.2 from an O beside a vacancy. Beside a charged defect that was alone, with no free carriers, the shifts would be roughly 0.2 eV higher for each positive charge and lower for each negative one, which can be 100% of them, and that isn't added. The few drawn atoms leave the zero of the shifts with a hole unsure by about 0.04 eV, or 8% of a shift of 0.5 eV. In five defects' cells, a cutoff of 600 eV or four k-points moved r²SCAN's shifts by at most 0.01 eV, or 2% of their mean size. Between gases, such shifts were within about 5% of those of PySCF with all electrons, though each metal had only two or three gases. No larger cell was tried, and no second code has repeated a film. Against hydroxyls' measured O 1s shifts in eight crystalline hydroxides and oxyhydroxides, r²SCAN's were 14% (0.16 eV) off on average, mostly too small, which passes our bar of 25%. LAK's and HSE06's were 12% off. In amorphous InGaZnO₄, ZnGa₂O₄ and ZnAl₂O₄, seven separations of O 1s from a metal's line, less the same in that metal's own oxide, were 92% (0.23 eV) off in r²SCAN, which misses that bar, though the sources themselves scatter by 0.1 to 0.3 eV. The shifts of metal–metal bonds in GaSe and InSe had the right sign and were 33% too small, but are too few for a test. No shift at a vacancy or a hydride was checked. Sites with no such form, which can be most of them, give no value. Two sites that lead to one form count once, and a quantity is over those that have it in all its methods. The methods share their atoms, so they can agree on a difference that is only the sample's scatter."], "members": [{"member": "In:Ga:Zn = 2:1:0, cooled at 10 K/ps", "note": "Over 21 values, with a standard error of about 0.06. In 10, the form leaves a lasting rearrangement of the film. In 21, the form is of a sort that usually isn't the lowest at this charge.", "HSE06": -0.17}, {"member": "In:Ga:Zn = 2:1:1, cooled at 10 K/ps", "note": "Over 14 values, with a standard error of about 0.06. In 4, the form leaves a lasting rearrangement of the film. In 14, the form is of a sort that usually isn't the lowest at this charge. In 1, the form relaxes to another structure in HSE06."}, {"member": "In:Ga:Zn = 4:2:3, cooled at 10 K/ps", "note": "Over 14 values, with a standard error of about 0.06. In 14, the form is of a sort that usually isn't the lowest at this charge. In 3, the form leaves a lasting rearrangement of the film.", "r²SCAN": -0.08, "LAK": -0.08, "HSE06": -0.08}, {"member": "In:Ga:Zn = 2:1:2, cooled at 10 K/ps", "note": "Over 7 values, with a standard error of about 0.08. In 7, the form is of a sort that usually isn't the lowest at this charge. In 1, the form relaxes to another structure in HSE06. In 2, the form leaves a lasting rearrangement of the film.", "r²SCAN": -0.07, "LAK": -0.07, "HSE06": -0.1}, {"member": "In:Ga:Zn = 2:1:3, cooled at 10 K/ps", "note": "Over 6 values, with a standard error of about 0.05. In 3, the form leaves a lasting rearrangement of the film. In 6, the form is of a sort that usually isn't the lowest at this charge."}]}, {"quantity": "the mean over a film of the O 1s shift of a hydroxyl's O at charge +1, with the hole, in eV", "methods_and_checks": ["Plane-wave PAW DFT in VASP 6.6.1, with the potentials In_d, Ga_d_GW, Zn, O and H, at 450 eV, in a periodic amorphous cell of about 72 metal atoms, made self-consistent at the one k-point (¼, ¼, ¼). Each run begins with a rough one in PBEsol, which in a charged cell gives a BRMIX warning, as it starts from neutral atoms. Every run is a single point at a structure that r²SCAN relaxed in our DFT code, in a cell that a learned potential had quenched. A defect's structure is a minimum from a search about one site. It needn't be the lowest there, nor its charge the stable one. The cell has one defect for about 100 O, and a uniform background cancels any charge. Its O are matched to the perfect film's by the least movement, which also names any vacant site, and a distance from the defect is from the nearest of that site and its H. r²SCAN and LAK are meta-GGAs, and HSE06 is a screened hybrid. A shift is a core electron's binding energy, as XPS sees it, less its element's mean in the perfect cell. An initial-state shift has no hole, and is that of the depth of r²SCAN's 1s level, for the metals too. A shift with the hole comes from the cost in total energy of taking an electron from one atom's O 1s, In 3d, Ga 2p or Zn 2p shell and out of the cell, while the valence electrons relax, without spin, and the atoms and the other core electrons are held. That cost less the 1s level's depth is set against its mean over eight O, or two atoms of that metal, drawn at random from the perfect cell, and the difference is added to the initial-state shift. A defect's cell is aligned with the perfect one on the levels of the half of the atoms that lie furthest from the defect. The atoms described are any hydroxyl's O, the nearest metal to any H on metal and, where electrons are trapped, the nearby metal or pair of metals whose spheres gain most s electrons in r²SCAN. Beside an H, those must also match the metals that hold the electrons in our DFT code. If that leaves no O or no metal, the most changed one is added, which is that within 4 Å whose 1s level the defect moves most, up or down. In, Ga and Zn count as bonded to O within 2.65, 2.35 and 2.5 Å, and to H within 2.45, 2.2 and 2.25, and H to O within 1.3. An initial-state shift can have the wrong sign beside a defect: in our first 450 or so defects, r²SCAN's hole added 0.4 to 1.0 eV at a hydroxyl, and took 0.3 to 1.0 eV from a metal with trapped electrons, 0.2 ± 0.1 from a hydride's metal and 0.1 ± 0.2 from an O beside a vacancy. Beside a charged defect that was alone, with no free carriers, the shifts would be roughly 0.2 eV higher for each positive charge and lower for each negative one, which can be 100% of them, and that isn't added. The few drawn atoms leave the zero of the shifts with a hole unsure by about 0.04 eV, or 8% of a shift of 0.5 eV. In five defects' cells, a cutoff of 600 eV or four k-points moved r²SCAN's shifts by at most 0.01 eV, or 2% of their mean size. Between gases, such shifts were within about 5% of those of PySCF with all electrons, though each metal had only two or three gases. No larger cell was tried, and no second code has repeated a film. Against hydroxyls' measured O 1s shifts in eight crystalline hydroxides and oxyhydroxides, r²SCAN's were 14% (0.16 eV) off on average, mostly too small, which passes our bar of 25%. LAK's and HSE06's were 12% off. In amorphous InGaZnO₄, ZnGa₂O₄ and ZnAl₂O₄, seven separations of O 1s from a metal's line, less the same in that metal's own oxide, were 92% (0.23 eV) off in r²SCAN, which misses that bar, though the sources themselves scatter by 0.1 to 0.3 eV. The shifts of metal–metal bonds in GaSe and InSe had the right sign and were 33% too small, but are too few for a test. No shift at a vacancy or a hydride was checked. Sites with no such form, which can be most of them, give no value. Two sites that lead to one form count once, and a quantity is over those that have it in all its methods. The methods share their atoms, so they can agree on a difference that is only the sample's scatter."], "members": [{"member": "In:Ga:Zn = 2:1:0, cooled at 10 K/ps", "note": "Over 33 values, with a standard error of about 0.06. In 4, the form leaves a lasting rearrangement of the film. In 2, the form lies over another that a wider search found at its site.", "r²SCAN": 1.44, "LAK": 1.57, "HSE06": 1.45}, {"member": "In:Ga:Zn = 2:1:1, cooled at 10 K/ps", "note": "Over 33 values, with a standard error of about 0.07. In 7, the form leaves a lasting rearrangement of the film. In 1, the form relaxes to another structure in HSE06. In 4, the form lies over another that a wider search found at its site.", "r²SCAN": 1.61, "LAK": 1.74, "HSE06": 1.63}, {"member": "In:Ga:Zn = 4:2:3, cooled at 10 K/ps", "note": "Over 24 values, with a standard error of about 0.07. In 3, the form lies over another that a wider search found at its site. In 5, the form leaves a lasting rearrangement of the film. In 2, the form relaxes to another structure in HSE06.", "r²SCAN": 1.39, "LAK": 1.53, "HSE06": 1.41}, {"member": "In:Ga:Zn = 2:1:2, cooled at 10 K/ps", "note": "Over 28 values, with a standard error of about 0.07. In 8, the form leaves a lasting rearrangement of the film. In 5, the form lies over another that a wider search found at its site. In 1, the form relaxes to another structure in HSE06.", "r²SCAN": 1.43, "LAK": 1.57, "HSE06": 1.45}, {"member": "In:Ga:Zn = 2:1:3, cooled at 10 K/ps", "note": "Over 29 values, with a standard error of about 0.07. In 3, the form lies over another that a wider search found at its site. In 11, the form leaves a lasting rearrangement of the film.", "r²SCAN": 1.4, "LAK": 1.54, "HSE06": 1.42}], "agreement": {"margin": 0.1, "all methods": {"on_each_member's_sign": {"agree": 5, "disagree": 0}, "on_each_pair's_order": {"agree": 4, "disagree": 0, "too_close_to_tell": 6}}, "LAK against r²SCAN": {"on_each_member's_sign": {"agree": 5, "disagree": 0}, "on_each_pair's_order": {"agree": 4, "disagree": 0, "too_close_to_tell": 6}, "mean_difference": 0.136, "mean_absolute_difference_as_percent_of_the_mean_size": 9.4, "mean_absolute_difference_in_changes_between_members_as_percent_of_their_mean_size": null}, "HSE06 against r²SCAN": {"on_each_member's_sign": {"agree": 5, "disagree": 0}, "on_each_pair's_order": {"agree": 4, "disagree": 0, "too_close_to_tell": 6}, "mean_difference": 0.018, "mean_absolute_difference_as_percent_of_the_mean_size": 1.2, "mean_absolute_difference_in_changes_between_members_as_percent_of_their_mean_size": null}}}, {"quantity": "the mean over a film of the O 1s shift of a hydroxyl's O at charge −1 (with two electrons trapped on metals), with the hole, in eV", "methods_and_checks": ["Plane-wave PAW DFT in VASP 6.6.1, with the potentials In_d, Ga_d_GW, Zn, O and H, at 450 eV, in a periodic amorphous cell of about 72 metal atoms, made self-consistent at the one k-point (¼, ¼, ¼). Each run begins with a rough one in PBEsol, which in a charged cell gives a BRMIX warning, as it starts from neutral atoms. Every run is a single point at a structure that r²SCAN relaxed in our DFT code, in a cell that a learned potential had quenched. A defect's structure is a minimum from a search about one site. It needn't be the lowest there, nor its charge the stable one. The cell has one defect for about 100 O, and a uniform background cancels any charge. Its O are matched to the perfect film's by the least movement, which also names any vacant site, and a distance from the defect is from the nearest of that site and its H. r²SCAN and LAK are meta-GGAs, and HSE06 is a screened hybrid. A shift is a core electron's binding energy, as XPS sees it, less its element's mean in the perfect cell. An initial-state shift has no hole, and is that of the depth of r²SCAN's 1s level, for the metals too. A shift with the hole comes from the cost in total energy of taking an electron from one atom's O 1s, In 3d, Ga 2p or Zn 2p shell and out of the cell, while the valence electrons relax, without spin, and the atoms and the other core electrons are held. That cost less the 1s level's depth is set against its mean over eight O, or two atoms of that metal, drawn at random from the perfect cell, and the difference is added to the initial-state shift. A defect's cell is aligned with the perfect one on the levels of the half of the atoms that lie furthest from the defect. The atoms described are any hydroxyl's O, the nearest metal to any H on metal and, where electrons are trapped, the nearby metal or pair of metals whose spheres gain most s electrons in r²SCAN. Beside an H, those must also match the metals that hold the electrons in our DFT code. If that leaves no O or no metal, the most changed one is added, which is that within 4 Å whose 1s level the defect moves most, up or down. In, Ga and Zn count as bonded to O within 2.65, 2.35 and 2.5 Å, and to H within 2.45, 2.2 and 2.25, and H to O within 1.3. An initial-state shift can have the wrong sign beside a defect: in our first 450 or so defects, r²SCAN's hole added 0.4 to 1.0 eV at a hydroxyl, and took 0.3 to 1.0 eV from a metal with trapped electrons, 0.2 ± 0.1 from a hydride's metal and 0.1 ± 0.2 from an O beside a vacancy. Beside a charged defect that was alone, with no free carriers, the shifts would be roughly 0.2 eV higher for each positive charge and lower for each negative one, which can be 100% of them, and that isn't added. The few drawn atoms leave the zero of the shifts with a hole unsure by about 0.04 eV, or 8% of a shift of 0.5 eV. In five defects' cells, a cutoff of 600 eV or four k-points moved r²SCAN's shifts by at most 0.01 eV, or 2% of their mean size. Between gases, such shifts were within about 5% of those of PySCF with all electrons, though each metal had only two or three gases. No larger cell was tried, and no second code has repeated a film. Against hydroxyls' measured O 1s shifts in eight crystalline hydroxides and oxyhydroxides, r²SCAN's were 14% (0.16 eV) off on average, mostly too small, which passes our bar of 25%. LAK's and HSE06's were 12% off. In amorphous InGaZnO₄, ZnGa₂O₄ and ZnAl₂O₄, seven separations of O 1s from a metal's line, less the same in that metal's own oxide, were 92% (0.23 eV) off in r²SCAN, which misses that bar, though the sources themselves scatter by 0.1 to 0.3 eV. The shifts of metal–metal bonds in GaSe and InSe had the right sign and were 33% too small, but are too few for a test. No shift at a vacancy or a hydride was checked. Sites with no such form, which can be most of them, give no value. Two sites that lead to one form count once, and a quantity is over those that have it in all its methods. The methods share their atoms, so they can agree on a difference that is only the sample's scatter."], "members": [{"member": "In:Ga:Zn = 2:1:0, cooled at 10 K/ps", "note": "Over 33 values, with a standard error of about 0.09. In 17, the form is shallow in r²SCAN, and may ionise in a larger cell. In 15, the form leaves a lasting rearrangement of the film. In 33, the form is of a sort that in HSE06 is almost never as stable as charge +1, except in Ga-rich films with no In. In 4, the form relaxes to another structure in HSE06. In 6, the form lies over another that a wider search found at its site.", "r²SCAN": 1.11, "LAK": 1.22, "HSE06": 1.09}, {"member": "In:Ga:Zn = 2:1:1, cooled at 10 K/ps", "note": "Over 33 values, with a standard error of about 0.10. In 20, the form is shallow in r²SCAN, and may ionise in a larger cell. In 17, the form leaves a lasting rearrangement of the film. In 33, the form is of a sort that in HSE06 is almost never as stable as charge +1, except in Ga-rich films with no In. In 5, the form lies over another that a wider search found at its site. In 5, the form relaxes to another structure in HSE06.", "r²SCAN": 1.11, "LAK": 1.22, "HSE06": 1.09}, {"member": "In:Ga:Zn = 4:2:3, cooled at 10 K/ps", "note": "Over 24 values, with a standard error of about 0.09. In 16, the form is shallow in r²SCAN, and may ionise in a larger cell. In 24, the form is of a sort that in HSE06 is almost never as stable as charge +1, except in Ga-rich films with no In. In 10, the form leaves a lasting rearrangement of the film. In 2, the form lies over another that a wider search found at its site.", "r²SCAN": 1.13, "LAK": 1.25, "HSE06": 1.12}, {"member": "In:Ga:Zn = 2:1:2, cooled at 10 K/ps", "note": "Over 30 values, with a standard error of about 0.08. In 19, the form is shallow in r²SCAN, and may ionise in a larger cell. In 19, the form leaves a lasting rearrangement of the film. In 30, the form is of a sort that in HSE06 is almost never as stable as charge +1, except in Ga-rich films with no In. In 6, the form lies over another that a wider search found at its site. In 2, the form relaxes to another structure in HSE06.", "r²SCAN": 0.95, "LAK": 1.05, "HSE06": 0.93}, {"member": "In:Ga:Zn = 2:1:3, cooled at 10 K/ps", "note": "Over 29 values, with a standard error of about 0.08. In 18, the form leaves a lasting rearrangement of the film. In 29, the form is of a sort that in HSE06 is almost never as stable as charge +1, except in Ga-rich films with no In. In 16, the form is shallow in r²SCAN, and may ionise in a larger cell. In 6, the form lies over another that a wider search found at its site. In 2, the form relaxes to another structure in HSE06.", "r²SCAN": 0.95, "LAK": 1.05, "HSE06": 0.93}], "agreement": {"margin": 0.14, "all methods": {"on_each_member's_sign": {"agree": 5, "disagree": 0}, "on_each_pair's_order": {"agree": 6, "disagree": 0, "too_close_to_tell": 4}}, "LAK against r²SCAN": {"on_each_member's_sign": {"agree": 5, "disagree": 0}, "on_each_pair's_order": {"agree": 6, "disagree": 0, "too_close_to_tell": 4}, "mean_difference": 0.108, "mean_absolute_difference_as_percent_of_the_mean_size": 10.3, "mean_absolute_difference_in_changes_between_members_as_percent_of_their_mean_size": null}, "HSE06 against r²SCAN": {"on_each_member's_sign": {"agree": 5, "disagree": 0}, "on_each_pair's_order": {"agree": 6, "disagree": 0, "too_close_to_tell": 4}, "mean_difference": -0.018, "mean_absolute_difference_as_percent_of_the_mean_size": 1.7, "mean_absolute_difference_in_changes_between_members_as_percent_of_their_mean_size": null}}}, {"quantity": "the mean over a film of the O 1s shift of the most changed O within 4 Å at charge −1, with the hole, in eV", "methods_and_checks": ["Plane-wave PAW DFT in VASP 6.6.1, with the potentials In_d, Ga_d_GW, Zn, O and H, at 450 eV, in a periodic amorphous cell of about 72 metal atoms, made self-consistent at the one k-point (¼, ¼, ¼). Each run begins with a rough one in PBEsol, which in a charged cell gives a BRMIX warning, as it starts from neutral atoms. Every run is a single point at a structure that r²SCAN relaxed in our DFT code, in a cell that a learned potential had quenched. A defect's structure is a minimum from a search about one site. It needn't be the lowest there, nor its charge the stable one. The cell has one defect for about 100 O, and a uniform background cancels any charge. Its O are matched to the perfect film's by the least movement, which also names any vacant site, and a distance from the defect is from the nearest of that site and its H. r²SCAN and LAK are meta-GGAs, and HSE06 is a screened hybrid. A shift is a core electron's binding energy, as XPS sees it, less its element's mean in the perfect cell. An initial-state shift has no hole, and is that of the depth of r²SCAN's 1s level, for the metals too. A shift with the hole comes from the cost in total energy of taking an electron from one atom's O 1s, In 3d, Ga 2p or Zn 2p shell and out of the cell, while the valence electrons relax, without spin, and the atoms and the other core electrons are held. That cost less the 1s level's depth is set against its mean over eight O, or two atoms of that metal, drawn at random from the perfect cell, and the difference is added to the initial-state shift. A defect's cell is aligned with the perfect one on the levels of the half of the atoms that lie furthest from the defect. The atoms described are any hydroxyl's O, the nearest metal to any H on metal and, where electrons are trapped, the nearby metal or pair of metals whose spheres gain most s electrons in r²SCAN. Beside an H, those must also match the metals that hold the electrons in our DFT code. If that leaves no O or no metal, the most changed one is added, which is that within 4 Å whose 1s level the defect moves most, up or down. In, Ga and Zn count as bonded to O within 2.65, 2.35 and 2.5 Å, and to H within 2.45, 2.2 and 2.25, and H to O within 1.3. An initial-state shift can have the wrong sign beside a defect: in our first 450 or so defects, r²SCAN's hole added 0.4 to 1.0 eV at a hydroxyl, and took 0.3 to 1.0 eV from a metal with trapped electrons, 0.2 ± 0.1 from a hydride's metal and 0.1 ± 0.2 from an O beside a vacancy. Beside a charged defect that was alone, with no free carriers, the shifts would be roughly 0.2 eV higher for each positive charge and lower for each negative one, which can be 100% of them, and that isn't added. The few drawn atoms leave the zero of the shifts with a hole unsure by about 0.04 eV, or 8% of a shift of 0.5 eV. In five defects' cells, a cutoff of 600 eV or four k-points moved r²SCAN's shifts by at most 0.01 eV, or 2% of their mean size. Between gases, such shifts were within about 5% of those of PySCF with all electrons, though each metal had only two or three gases. No larger cell was tried, and no second code has repeated a film. Against hydroxyls' measured O 1s shifts in eight crystalline hydroxides and oxyhydroxides, r²SCAN's were 14% (0.16 eV) off on average, mostly too small, which passes our bar of 25%. LAK's and HSE06's were 12% off. In amorphous InGaZnO₄, ZnGa₂O₄ and ZnAl₂O₄, seven separations of O 1s from a metal's line, less the same in that metal's own oxide, were 92% (0.23 eV) off in r²SCAN, which misses that bar, though the sources themselves scatter by 0.1 to 0.3 eV. The shifts of metal–metal bonds in GaSe and InSe had the right sign and were 33% too small, but are too few for a test. No shift at a vacancy or a hydride was checked. Sites with no such form, which can be most of them, give no value. Two sites that lead to one form count once, and a quantity is over those that have it in all its methods. The methods share their atoms, so they can agree on a difference that is only the sample's scatter."], "members": [{"member": "In:Ga:Zn = 2:1:0, cooled at 10 K/ps", "note": "Over 32 values, with a standard error of about 0.07. In 32, the form is of a sort that usually isn't the lowest at this charge. In 13, the form leaves a lasting rearrangement of the film. In 2, the form relaxes to another structure in HSE06.", "LAK": -0.33, "HSE06": -0.34}, {"member": "In:Ga:Zn = 2:1:1, cooled at 10 K/ps", "note": "Over 32 values, with a standard error of about 0.07. In 9, the form leaves a lasting rearrangement of the film. In 32, the form is of a sort that usually isn't the lowest at this charge. In 1, the form relaxes to another structure in HSE06.", "LAK": -0.4}, {"member": "In:Ga:Zn = 4:2:3, cooled at 10 K/ps", "note": "Over 24 values, with a standard error of about 0.09. In 24, the form is of a sort that usually isn't the lowest at this charge. In 7, the form leaves a lasting rearrangement of the film.", "r²SCAN": -0.34, "LAK": -0.35, "HSE06": -0.35}, {"member": "In:Ga:Zn = 2:1:2, cooled at 10 K/ps", "note": "Over 28 values, with a standard error of about 0.08. In 28, the form is of a sort that usually isn't the lowest at this charge. In 8, the form leaves a lasting rearrangement of the film. In 1, the form relaxes to another structure in HSE06.", "r²SCAN": -0.4}, {"member": "In:Ga:Zn = 2:1:3, cooled at 10 K/ps", "note": "Over 28 values, with a standard error of about 0.08. In 13, the form leaves a lasting rearrangement of the film. In 28, the form is of a sort that usually isn't the lowest at this charge. In 1, the form relaxes to another structure in HSE06. In 1, the form lies over another that a wider search found at its site."}]}, {"quantity": "the mean over a film of the change from the perfect film in the mean initial-state shift of the O other than a hydroxyl's within 4 Å of the defect at charge +1, in eV", "methods_and_checks": ["Plane-wave PAW DFT in VASP 6.6.1, with the potentials In_d, Ga_d_GW, Zn, O and H, at 450 eV, in a periodic amorphous cell of about 72 metal atoms, made self-consistent at the one k-point (¼, ¼, ¼). Each run begins with a rough one in PBEsol, which in a charged cell gives a BRMIX warning, as it starts from neutral atoms. Every run is a single point at a structure that r²SCAN relaxed in our DFT code, in a cell that a learned potential had quenched. A defect's structure is a minimum from a search about one site. It needn't be the lowest there, nor its charge the stable one. The cell has one defect for about 100 O, and a uniform background cancels any charge. Its O are matched to the perfect film's by the least movement, which also names any vacant site, and a distance from the defect is from the nearest of that site and its H. r²SCAN and LAK are meta-GGAs, and HSE06 is a screened hybrid. A shift is a core electron's binding energy, as XPS sees it, less its element's mean in the perfect cell. An initial-state shift has no hole, and is that of the depth of r²SCAN's 1s level, for the metals too. A shift with the hole comes from the cost in total energy of taking an electron from one atom's O 1s, In 3d, Ga 2p or Zn 2p shell and out of the cell, while the valence electrons relax, without spin, and the atoms and the other core electrons are held. That cost less the 1s level's depth is set against its mean over eight O, or two atoms of that metal, drawn at random from the perfect cell, and the difference is added to the initial-state shift. A defect's cell is aligned with the perfect one on the levels of the half of the atoms that lie furthest from the defect. The atoms described are any hydroxyl's O, the nearest metal to any H on metal and, where electrons are trapped, the nearby metal or pair of metals whose spheres gain most s electrons in r²SCAN. Beside an H, those must also match the metals that hold the electrons in our DFT code. If that leaves no O or no metal, the most changed one is added, which is that within 4 Å whose 1s level the defect moves most, up or down. In, Ga and Zn count as bonded to O within 2.65, 2.35 and 2.5 Å, and to H within 2.45, 2.2 and 2.25, and H to O within 1.3. An initial-state shift can have the wrong sign beside a defect: in our first 450 or so defects, r²SCAN's hole added 0.4 to 1.0 eV at a hydroxyl, and took 0.3 to 1.0 eV from a metal with trapped electrons, 0.2 ± 0.1 from a hydride's metal and 0.1 ± 0.2 from an O beside a vacancy. Beside a charged defect that was alone, with no free carriers, the shifts would be roughly 0.2 eV higher for each positive charge and lower for each negative one, which can be 100% of them, and that isn't added. The few drawn atoms leave the zero of the shifts with a hole unsure by about 0.04 eV, or 8% of a shift of 0.5 eV. In five defects' cells, a cutoff of 600 eV or four k-points moved r²SCAN's shifts by at most 0.01 eV, or 2% of their mean size. Between gases, such shifts were within about 5% of those of PySCF with all electrons, though each metal had only two or three gases. No larger cell was tried, and no second code has repeated a film. Against hydroxyls' measured O 1s shifts in eight crystalline hydroxides and oxyhydroxides, r²SCAN's were 14% (0.16 eV) off on average, mostly too small, which passes our bar of 25%. LAK's and HSE06's were 12% off. In amorphous InGaZnO₄, ZnGa₂O₄ and ZnAl₂O₄, seven separations of O 1s from a metal's line, less the same in that metal's own oxide, were 92% (0.23 eV) off in r²SCAN, which misses that bar, though the sources themselves scatter by 0.1 to 0.3 eV. The shifts of metal–metal bonds in GaSe and InSe had the right sign and were 33% too small, but are too few for a test. No shift at a vacancy or a hydride was checked. Sites with no such form, which can be most of them, give no value. Two sites that lead to one form count once, and a quantity is over those that have it in all its methods. The methods share their atoms, so they can agree on a difference that is only the sample's scatter."], "members": [{"member": "In:Ga:Zn = 2:1:0, cooled at 10 K/ps", "note": "Over 33 values, with a standard error of about 0.01. In 4, the form leaves a lasting rearrangement of the film. In 2, the form lies over another that a wider search found at its site.", "r²SCAN": 0.08}, {"member": "In:Ga:Zn = 2:1:1, cooled at 10 K/ps", "note": "Over 33 values, with a standard error of about 0.01. In 7, the form leaves a lasting rearrangement of the film. In 1, the form relaxes to another structure in HSE06. In 4, the form lies over another that a wider search found at its site.", "r²SCAN": 0.08}, {"member": "In:Ga:Zn = 4:2:3, cooled at 10 K/ps", "note": "Over 24 values, with a standard error of about 0.02. In 3, the form lies over another that a wider search found at its site. In 5, the form leaves a lasting rearrangement of the film. In 2, the form relaxes to another structure in HSE06.", "r²SCAN": 0.09}, {"member": "In:Ga:Zn = 2:1:2, cooled at 10 K/ps", "note": "Over 28 values, with a standard error of about 0.02. In 8, the form leaves a lasting rearrangement of the film. In 5, the form lies over another that a wider search found at its site. In 1, the form relaxes to another structure in HSE06.", "r²SCAN": 0.08}, {"member": "In:Ga:Zn = 2:1:3, cooled at 10 K/ps", "note": "Over 29 values, with a standard error of about 0.01. In 3, the form lies over another that a wider search found at its site. In 11, the form leaves a lasting rearrangement of the film.", "r²SCAN": 0.09}]}, {"quantity": "the mean over a film of the change from the perfect film in the mean initial-state shift of the O other than a hydroxyl's within 4 Å of the defect at charge −1 (with two electrons trapped on metals), in eV", "methods_and_checks": ["Plane-wave PAW DFT in VASP 6.6.1, with the potentials In_d, Ga_d_GW, Zn, O and H, at 450 eV, in a periodic amorphous cell of about 72 metal atoms, made self-consistent at the one k-point (¼, ¼, ¼). Each run begins with a rough one in PBEsol, which in a charged cell gives a BRMIX warning, as it starts from neutral atoms. Every run is a single point at a structure that r²SCAN relaxed in our DFT code, in a cell that a learned potential had quenched. A defect's structure is a minimum from a search about one site. It needn't be the lowest there, nor its charge the stable one. The cell has one defect for about 100 O, and a uniform background cancels any charge. Its O are matched to the perfect film's by the least movement, which also names any vacant site, and a distance from the defect is from the nearest of that site and its H. r²SCAN and LAK are meta-GGAs, and HSE06 is a screened hybrid. A shift is a core electron's binding energy, as XPS sees it, less its element's mean in the perfect cell. An initial-state shift has no hole, and is that of the depth of r²SCAN's 1s level, for the metals too. A shift with the hole comes from the cost in total energy of taking an electron from one atom's O 1s, In 3d, Ga 2p or Zn 2p shell and out of the cell, while the valence electrons relax, without spin, and the atoms and the other core electrons are held. That cost less the 1s level's depth is set against its mean over eight O, or two atoms of that metal, drawn at random from the perfect cell, and the difference is added to the initial-state shift. A defect's cell is aligned with the perfect one on the levels of the half of the atoms that lie furthest from the defect. The atoms described are any hydroxyl's O, the nearest metal to any H on metal and, where electrons are trapped, the nearby metal or pair of metals whose spheres gain most s electrons in r²SCAN. Beside an H, those must also match the metals that hold the electrons in our DFT code. If that leaves no O or no metal, the most changed one is added, which is that within 4 Å whose 1s level the defect moves most, up or down. In, Ga and Zn count as bonded to O within 2.65, 2.35 and 2.5 Å, and to H within 2.45, 2.2 and 2.25, and H to O within 1.3. An initial-state shift can have the wrong sign beside a defect: in our first 450 or so defects, r²SCAN's hole added 0.4 to 1.0 eV at a hydroxyl, and took 0.3 to 1.0 eV from a metal with trapped electrons, 0.2 ± 0.1 from a hydride's metal and 0.1 ± 0.2 from an O beside a vacancy. Beside a charged defect that was alone, with no free carriers, the shifts would be roughly 0.2 eV higher for each positive charge and lower for each negative one, which can be 100% of them, and that isn't added. The few drawn atoms leave the zero of the shifts with a hole unsure by about 0.04 eV, or 8% of a shift of 0.5 eV. In five defects' cells, a cutoff of 600 eV or four k-points moved r²SCAN's shifts by at most 0.01 eV, or 2% of their mean size. Between gases, such shifts were within about 5% of those of PySCF with all electrons, though each metal had only two or three gases. No larger cell was tried, and no second code has repeated a film. Against hydroxyls' measured O 1s shifts in eight crystalline hydroxides and oxyhydroxides, r²SCAN's were 14% (0.16 eV) off on average, mostly too small, which passes our bar of 25%. LAK's and HSE06's were 12% off. In amorphous InGaZnO₄, ZnGa₂O₄ and ZnAl₂O₄, seven separations of O 1s from a metal's line, less the same in that metal's own oxide, were 92% (0.23 eV) off in r²SCAN, which misses that bar, though the sources themselves scatter by 0.1 to 0.3 eV. The shifts of metal–metal bonds in GaSe and InSe had the right sign and were 33% too small, but are too few for a test. No shift at a vacancy or a hydride was checked. Sites with no such form, which can be most of them, give no value. Two sites that lead to one form count once, and a quantity is over those that have it in all its methods. The methods share their atoms, so they can agree on a difference that is only the sample's scatter."], "members": [{"member": "In:Ga:Zn = 2:1:0, cooled at 10 K/ps", "note": "Over 33 values, with a standard error of about 0.02. In 17, the form is shallow in r²SCAN, and may ionise in a larger cell. In 15, the form leaves a lasting rearrangement of the film. In 33, the form is of a sort that in HSE06 is almost never as stable as charge +1, except in Ga-rich films with no In. In 4, the form relaxes to another structure in HSE06. In 6, the form lies over another that a wider search found at its site.", "r²SCAN": -0.05}, {"member": "In:Ga:Zn = 2:1:1, cooled at 10 K/ps", "note": "Over 33 values, with a standard error of about 0.02. In 20, the form is shallow in r²SCAN, and may ionise in a larger cell. In 17, the form leaves a lasting rearrangement of the film. In 33, the form is of a sort that in HSE06 is almost never as stable as charge +1, except in Ga-rich films with no In. In 5, the form lies over another that a wider search found at its site. In 5, the form relaxes to another structure in HSE06.", "r²SCAN": -0.07}, {"member": "In:Ga:Zn = 4:2:3, cooled at 10 K/ps", "note": "Over 24 values, with a standard error of about 0.02. In 16, the form is shallow in r²SCAN, and may ionise in a larger cell. In 24, the form is of a sort that in HSE06 is almost never as stable as charge +1, except in Ga-rich films with no In. In 10, the form leaves a lasting rearrangement of the film. In 2, the form lies over another that a wider search found at its site.", "r²SCAN": -0.08}, {"member": "In:Ga:Zn = 2:1:2, cooled at 10 K/ps", "note": "Over 30 values, with a standard error of about 0.02. In 19, the form is shallow in r²SCAN, and may ionise in a larger cell. In 19, the form leaves a lasting rearrangement of the film. In 30, the form is of a sort that in HSE06 is almost never as stable as charge +1, except in Ga-rich films with no In. In 6, the form lies over another that a wider search found at its site. In 2, the form relaxes to another structure in HSE06.", "r²SCAN": -0.05}, {"member": "In:Ga:Zn = 2:1:3, cooled at 10 K/ps", "note": "Over 29 values, with a standard error of about 0.02. In 18, the form leaves a lasting rearrangement of the film. In 29, the form is of a sort that in HSE06 is almost never as stable as charge +1, except in Ga-rich films with no In. In 16, the form is shallow in r²SCAN, and may ionise in a larger cell. In 6, the form lies over another that a wider search found at its site. In 2, the form relaxes to another structure in HSE06.", "r²SCAN": -0.07}]}, {"quantity": "the mean over a film of the change from the perfect film in the mean initial-state shift of the O within 4 Å of the defect at charge −1, in eV", "methods_and_checks": ["Plane-wave PAW DFT in VASP 6.6.1, with the potentials In_d, Ga_d_GW, Zn, O and H, at 450 eV, in a periodic amorphous cell of about 72 metal atoms, made self-consistent at the one k-point (¼, ¼, ¼). Each run begins with a rough one in PBEsol, which in a charged cell gives a BRMIX warning, as it starts from neutral atoms. Every run is a single point at a structure that r²SCAN relaxed in our DFT code, in a cell that a learned potential had quenched. A defect's structure is a minimum from a search about one site. It needn't be the lowest there, nor its charge the stable one. The cell has one defect for about 100 O, and a uniform background cancels any charge. Its O are matched to the perfect film's by the least movement, which also names any vacant site, and a distance from the defect is from the nearest of that site and its H. r²SCAN and LAK are meta-GGAs, and HSE06 is a screened hybrid. A shift is a core electron's binding energy, as XPS sees it, less its element's mean in the perfect cell. An initial-state shift has no hole, and is that of the depth of r²SCAN's 1s level, for the metals too. A shift with the hole comes from the cost in total energy of taking an electron from one atom's O 1s, In 3d, Ga 2p or Zn 2p shell and out of the cell, while the valence electrons relax, without spin, and the atoms and the other core electrons are held. That cost less the 1s level's depth is set against its mean over eight O, or two atoms of that metal, drawn at random from the perfect cell, and the difference is added to the initial-state shift. A defect's cell is aligned with the perfect one on the levels of the half of the atoms that lie furthest from the defect. The atoms described are any hydroxyl's O, the nearest metal to any H on metal and, where electrons are trapped, the nearby metal or pair of metals whose spheres gain most s electrons in r²SCAN. Beside an H, those must also match the metals that hold the electrons in our DFT code. If that leaves no O or no metal, the most changed one is added, which is that within 4 Å whose 1s level the defect moves most, up or down. In, Ga and Zn count as bonded to O within 2.65, 2.35 and 2.5 Å, and to H within 2.45, 2.2 and 2.25, and H to O within 1.3. An initial-state shift can have the wrong sign beside a defect: in our first 450 or so defects, r²SCAN's hole added 0.4 to 1.0 eV at a hydroxyl, and took 0.3 to 1.0 eV from a metal with trapped electrons, 0.2 ± 0.1 from a hydride's metal and 0.1 ± 0.2 from an O beside a vacancy. Beside a charged defect that was alone, with no free carriers, the shifts would be roughly 0.2 eV higher for each positive charge and lower for each negative one, which can be 100% of them, and that isn't added. The few drawn atoms leave the zero of the shifts with a hole unsure by about 0.04 eV, or 8% of a shift of 0.5 eV. In five defects' cells, a cutoff of 600 eV or four k-points moved r²SCAN's shifts by at most 0.01 eV, or 2% of their mean size. Between gases, such shifts were within about 5% of those of PySCF with all electrons, though each metal had only two or three gases. No larger cell was tried, and no second code has repeated a film. Against hydroxyls' measured O 1s shifts in eight crystalline hydroxides and oxyhydroxides, r²SCAN's were 14% (0.16 eV) off on average, mostly too small, which passes our bar of 25%. LAK's and HSE06's were 12% off. In amorphous InGaZnO₄, ZnGa₂O₄ and ZnAl₂O₄, seven separations of O 1s from a metal's line, less the same in that metal's own oxide, were 92% (0.23 eV) off in r²SCAN, which misses that bar, though the sources themselves scatter by 0.1 to 0.3 eV. The shifts of metal–metal bonds in GaSe and InSe had the right sign and were 33% too small, but are too few for a test. No shift at a vacancy or a hydride was checked. Sites with no such form, which can be most of them, give no value. Two sites that lead to one form count once, and a quantity is over those that have it in all its methods. The methods share their atoms, so they can agree on a difference that is only the sample's scatter."], "members": [{"member": "In:Ga:Zn = 2:1:0, cooled at 10 K/ps", "note": "Over 32 values, with a standard error of about 0.02. In 32, the form is of a sort that usually isn't the lowest at this charge. In 13, the form leaves a lasting rearrangement of the film. In 2, the form relaxes to another structure in HSE06.", "r²SCAN": -0.09}, {"member": "In:Ga:Zn = 2:1:1, cooled at 10 K/ps", "note": "Over 32 values, with a standard error of about 0.01. In 9, the form leaves a lasting rearrangement of the film. In 32, the form is of a sort that usually isn't the lowest at this charge. In 1, the form relaxes to another structure in HSE06.", "r²SCAN": -0.1}, {"member": "In:Ga:Zn = 4:2:3, cooled at 10 K/ps", "note": "Over 24 values, with a standard error of about 0.02. In 24, the form is of a sort that usually isn't the lowest at this charge. In 7, the form leaves a lasting rearrangement of the film."}, {"member": "In:Ga:Zn = 2:1:2, cooled at 10 K/ps", "note": "Over 28 values, with a standard error of about 0.02. In 28, the form is of a sort that usually isn't the lowest at this charge. In 8, the form leaves a lasting rearrangement of the film. In 1, the form relaxes to another structure in HSE06.", "r²SCAN": -0.09}, {"member": "In:Ga:Zn = 2:1:3, cooled at 10 K/ps", "note": "Over 28 values, with a standard error of about 0.02. In 13, the form leaves a lasting rearrangement of the film. In 28, the form is of a sort that usually isn't the lowest at this charge. In 1, the form relaxes to another structure in HSE06. In 1, the form lies over another that a wider search found at its site.", "r²SCAN": -0.09}]}, {"quantity": "the mean over a film of the change from the perfect film in the number of the cell's O other than a hydroxyl's with an initial-state shift of over +0.8 eV at charge +1", "methods_and_checks": ["Plane-wave PAW DFT in VASP 6.6.1, with the potentials In_d, Ga_d_GW, Zn, O and H, at 450 eV, in a periodic amorphous cell of about 72 metal atoms, made self-consistent at the one k-point (¼, ¼, ¼). Each run begins with a rough one in PBEsol, which in a charged cell gives a BRMIX warning, as it starts from neutral atoms. Every run is a single point at a structure that r²SCAN relaxed in our DFT code, in a cell that a learned potential had quenched. A defect's structure is a minimum from a search about one site. It needn't be the lowest there, nor its charge the stable one. The cell has one defect for about 100 O, and a uniform background cancels any charge. Its O are matched to the perfect film's by the least movement, which also names any vacant site, and a distance from the defect is from the nearest of that site and its H. r²SCAN and LAK are meta-GGAs, and HSE06 is a screened hybrid. A shift is a core electron's binding energy, as XPS sees it, less its element's mean in the perfect cell. An initial-state shift has no hole, and is that of the depth of r²SCAN's 1s level, for the metals too. A shift with the hole comes from the cost in total energy of taking an electron from one atom's O 1s, In 3d, Ga 2p or Zn 2p shell and out of the cell, while the valence electrons relax, without spin, and the atoms and the other core electrons are held. That cost less the 1s level's depth is set against its mean over eight O, or two atoms of that metal, drawn at random from the perfect cell, and the difference is added to the initial-state shift. A defect's cell is aligned with the perfect one on the levels of the half of the atoms that lie furthest from the defect. The atoms described are any hydroxyl's O, the nearest metal to any H on metal and, where electrons are trapped, the nearby metal or pair of metals whose spheres gain most s electrons in r²SCAN. Beside an H, those must also match the metals that hold the electrons in our DFT code. If that leaves no O or no metal, the most changed one is added, which is that within 4 Å whose 1s level the defect moves most, up or down. In, Ga and Zn count as bonded to O within 2.65, 2.35 and 2.5 Å, and to H within 2.45, 2.2 and 2.25, and H to O within 1.3. An initial-state shift can have the wrong sign beside a defect: in our first 450 or so defects, r²SCAN's hole added 0.4 to 1.0 eV at a hydroxyl, and took 0.3 to 1.0 eV from a metal with trapped electrons, 0.2 ± 0.1 from a hydride's metal and 0.1 ± 0.2 from an O beside a vacancy. Beside a charged defect that was alone, with no free carriers, the shifts would be roughly 0.2 eV higher for each positive charge and lower for each negative one, which can be 100% of them, and that isn't added. The few drawn atoms leave the zero of the shifts with a hole unsure by about 0.04 eV, or 8% of a shift of 0.5 eV. In five defects' cells, a cutoff of 600 eV or four k-points moved r²SCAN's shifts by at most 0.01 eV, or 2% of their mean size. Between gases, such shifts were within about 5% of those of PySCF with all electrons, though each metal had only two or three gases. No larger cell was tried, and no second code has repeated a film. Against hydroxyls' measured O 1s shifts in eight crystalline hydroxides and oxyhydroxides, r²SCAN's were 14% (0.16 eV) off on average, mostly too small, which passes our bar of 25%. LAK's and HSE06's were 12% off. In amorphous InGaZnO₄, ZnGa₂O₄ and ZnAl₂O₄, seven separations of O 1s from a metal's line, less the same in that metal's own oxide, were 92% (0.23 eV) off in r²SCAN, which misses that bar, though the sources themselves scatter by 0.1 to 0.3 eV. The shifts of metal–metal bonds in GaSe and InSe had the right sign and were 33% too small, but are too few for a test. No shift at a vacancy or a hydride was checked. Sites with no such form, which can be most of them, give no value. Two sites that lead to one form count once, and a quantity is over those that have it in all its methods. The methods share their atoms, so they can agree on a difference that is only the sample's scatter."], "members": [{"member": "In:Ga:Zn = 2:1:0, cooled at 10 K/ps", "note": "Over 33 values, with a standard error of about 0.14. In 4, the form leaves a lasting rearrangement of the film. In 2, the form lies over another that a wider search found at its site.", "r²SCAN": 0.12}, {"member": "In:Ga:Zn = 2:1:1, cooled at 10 K/ps", "note": "Over 33 values, with a standard error of about 0.12. In 7, the form leaves a lasting rearrangement of the film. In 1, the form relaxes to another structure in HSE06. In 4, the form lies over another that a wider search found at its site."}, {"member": "In:Ga:Zn = 4:2:3, cooled at 10 K/ps", "note": "Over 24 values, with a standard error of about 0.17. In 3, the form lies over another that a wider search found at its site. In 5, the form leaves a lasting rearrangement of the film. In 2, the form relaxes to another structure in HSE06.", "r²SCAN": 0.25}, {"member": "In:Ga:Zn = 2:1:2, cooled at 10 K/ps", "note": "Over 28 values, with a standard error of about 0.22. In 8, the form leaves a lasting rearrangement of the film. In 5, the form lies over another that a wider search found at its site. In 1, the form relaxes to another structure in HSE06.", "r²SCAN": -0.36}, {"member": "In:Ga:Zn = 2:1:3, cooled at 10 K/ps", "note": "Over 29 values, with a standard error of about 0.16. In 3, the form lies over another that a wider search found at its site. In 11, the form leaves a lasting rearrangement of the film.", "r²SCAN": 0.52}]}, {"quantity": "the mean over a film of the change from the perfect film in the number of the cell's O other than a hydroxyl's with an initial-state shift of over +0.8 eV at charge −1 (with two electrons trapped on metals)", "methods_and_checks": ["Plane-wave PAW DFT in VASP 6.6.1, with the potentials In_d, Ga_d_GW, Zn, O and H, at 450 eV, in a periodic amorphous cell of about 72 metal atoms, made self-consistent at the one k-point (¼, ¼, ¼). Each run begins with a rough one in PBEsol, which in a charged cell gives a BRMIX warning, as it starts from neutral atoms. Every run is a single point at a structure that r²SCAN relaxed in our DFT code, in a cell that a learned potential had quenched. A defect's structure is a minimum from a search about one site. It needn't be the lowest there, nor its charge the stable one. The cell has one defect for about 100 O, and a uniform background cancels any charge. Its O are matched to the perfect film's by the least movement, which also names any vacant site, and a distance from the defect is from the nearest of that site and its H. r²SCAN and LAK are meta-GGAs, and HSE06 is a screened hybrid. A shift is a core electron's binding energy, as XPS sees it, less its element's mean in the perfect cell. An initial-state shift has no hole, and is that of the depth of r²SCAN's 1s level, for the metals too. A shift with the hole comes from the cost in total energy of taking an electron from one atom's O 1s, In 3d, Ga 2p or Zn 2p shell and out of the cell, while the valence electrons relax, without spin, and the atoms and the other core electrons are held. That cost less the 1s level's depth is set against its mean over eight O, or two atoms of that metal, drawn at random from the perfect cell, and the difference is added to the initial-state shift. A defect's cell is aligned with the perfect one on the levels of the half of the atoms that lie furthest from the defect. The atoms described are any hydroxyl's O, the nearest metal to any H on metal and, where electrons are trapped, the nearby metal or pair of metals whose spheres gain most s electrons in r²SCAN. Beside an H, those must also match the metals that hold the electrons in our DFT code. If that leaves no O or no metal, the most changed one is added, which is that within 4 Å whose 1s level the defect moves most, up or down. In, Ga and Zn count as bonded to O within 2.65, 2.35 and 2.5 Å, and to H within 2.45, 2.2 and 2.25, and H to O within 1.3. An initial-state shift can have the wrong sign beside a defect: in our first 450 or so defects, r²SCAN's hole added 0.4 to 1.0 eV at a hydroxyl, and took 0.3 to 1.0 eV from a metal with trapped electrons, 0.2 ± 0.1 from a hydride's metal and 0.1 ± 0.2 from an O beside a vacancy. Beside a charged defect that was alone, with no free carriers, the shifts would be roughly 0.2 eV higher for each positive charge and lower for each negative one, which can be 100% of them, and that isn't added. The few drawn atoms leave the zero of the shifts with a hole unsure by about 0.04 eV, or 8% of a shift of 0.5 eV. In five defects' cells, a cutoff of 600 eV or four k-points moved r²SCAN's shifts by at most 0.01 eV, or 2% of their mean size. Between gases, such shifts were within about 5% of those of PySCF with all electrons, though each metal had only two or three gases. No larger cell was tried, and no second code has repeated a film. Against hydroxyls' measured O 1s shifts in eight crystalline hydroxides and oxyhydroxides, r²SCAN's were 14% (0.16 eV) off on average, mostly too small, which passes our bar of 25%. LAK's and HSE06's were 12% off. In amorphous InGaZnO₄, ZnGa₂O₄ and ZnAl₂O₄, seven separations of O 1s from a metal's line, less the same in that metal's own oxide, were 92% (0.23 eV) off in r²SCAN, which misses that bar, though the sources themselves scatter by 0.1 to 0.3 eV. The shifts of metal–metal bonds in GaSe and InSe had the right sign and were 33% too small, but are too few for a test. No shift at a vacancy or a hydride was checked. Sites with no such form, which can be most of them, give no value. Two sites that lead to one form count once, and a quantity is over those that have it in all its methods. The methods share their atoms, so they can agree on a difference that is only the sample's scatter."], "members": [{"member": "In:Ga:Zn = 2:1:0, cooled at 10 K/ps", "note": "Over 33 values, with a standard error of about 0.24. In 17, the form is shallow in r²SCAN, and may ionise in a larger cell. In 15, the form leaves a lasting rearrangement of the film. In 33, the form is of a sort that in HSE06 is almost never as stable as charge +1, except in Ga-rich films with no In. In 4, the form relaxes to another structure in HSE06. In 6, the form lies over another that a wider search found at its site.", "r²SCAN": -0.55}, {"member": "In:Ga:Zn = 2:1:1, cooled at 10 K/ps", "note": "Over 33 values, with a standard error of about 0.13. In 20, the form is shallow in r²SCAN, and may ionise in a larger cell. In 17, the form leaves a lasting rearrangement of the film. In 33, the form is of a sort that in HSE06 is almost never as stable as charge +1, except in Ga-rich films with no In. In 5, the form lies over another that a wider search found at its site. In 5, the form relaxes to another structure in HSE06.", "r²SCAN": -0.09}, {"member": "In:Ga:Zn = 4:2:3, cooled at 10 K/ps", "note": "Over 24 values, with a standard error of about 0.28. In 16, the form is shallow in r²SCAN, and may ionise in a larger cell. In 24, the form is of a sort that in HSE06 is almost never as stable as charge +1, except in Ga-rich films with no In. In 10, the form leaves a lasting rearrangement of the film. In 2, the form lies over another that a wider search found at its site.", "r²SCAN": -0.67}, {"member": "In:Ga:Zn = 2:1:2, cooled at 10 K/ps", "note": "Over 30 values, with a standard error of about 0.23. In 19, the form is shallow in r²SCAN, and may ionise in a larger cell. In 19, the form leaves a lasting rearrangement of the film. In 30, the form is of a sort that in HSE06 is almost never as stable as charge +1, except in Ga-rich films with no In. In 6, the form lies over another that a wider search found at its site. In 2, the form relaxes to another structure in HSE06.", "r²SCAN": -0.5}, {"member": "In:Ga:Zn = 2:1:3, cooled at 10 K/ps", "note": "Over 29 values, with a standard error of about 0.11. In 18, the form leaves a lasting rearrangement of the film. In 29, the form is of a sort that in HSE06 is almost never as stable as charge +1, except in Ga-rich films with no In. In 16, the form is shallow in r²SCAN, and may ionise in a larger cell. In 6, the form lies over another that a wider search found at its site. In 2, the form relaxes to another structure in HSE06.", "r²SCAN": 0.24}]}, {"quantity": "the mean over a film of the change from the perfect film in the number of the cell's O with an initial-state shift of over +0.8 eV at charge −1", "methods_and_checks": ["Plane-wave PAW DFT in VASP 6.6.1, with the potentials In_d, Ga_d_GW, Zn, O and H, at 450 eV, in a periodic amorphous cell of about 72 metal atoms, made self-consistent at the one k-point (¼, ¼, ¼). Each run begins with a rough one in PBEsol, which in a charged cell gives a BRMIX warning, as it starts from neutral atoms. Every run is a single point at a structure that r²SCAN relaxed in our DFT code, in a cell that a learned potential had quenched. A defect's structure is a minimum from a search about one site. It needn't be the lowest there, nor its charge the stable one. The cell has one defect for about 100 O, and a uniform background cancels any charge. Its O are matched to the perfect film's by the least movement, which also names any vacant site, and a distance from the defect is from the nearest of that site and its H. r²SCAN and LAK are meta-GGAs, and HSE06 is a screened hybrid. A shift is a core electron's binding energy, as XPS sees it, less its element's mean in the perfect cell. An initial-state shift has no hole, and is that of the depth of r²SCAN's 1s level, for the metals too. A shift with the hole comes from the cost in total energy of taking an electron from one atom's O 1s, In 3d, Ga 2p or Zn 2p shell and out of the cell, while the valence electrons relax, without spin, and the atoms and the other core electrons are held. That cost less the 1s level's depth is set against its mean over eight O, or two atoms of that metal, drawn at random from the perfect cell, and the difference is added to the initial-state shift. A defect's cell is aligned with the perfect one on the levels of the half of the atoms that lie furthest from the defect. The atoms described are any hydroxyl's O, the nearest metal to any H on metal and, where electrons are trapped, the nearby metal or pair of metals whose spheres gain most s electrons in r²SCAN. Beside an H, those must also match the metals that hold the electrons in our DFT code. If that leaves no O or no metal, the most changed one is added, which is that within 4 Å whose 1s level the defect moves most, up or down. In, Ga and Zn count as bonded to O within 2.65, 2.35 and 2.5 Å, and to H within 2.45, 2.2 and 2.25, and H to O within 1.3. An initial-state shift can have the wrong sign beside a defect: in our first 450 or so defects, r²SCAN's hole added 0.4 to 1.0 eV at a hydroxyl, and took 0.3 to 1.0 eV from a metal with trapped electrons, 0.2 ± 0.1 from a hydride's metal and 0.1 ± 0.2 from an O beside a vacancy. Beside a charged defect that was alone, with no free carriers, the shifts would be roughly 0.2 eV higher for each positive charge and lower for each negative one, which can be 100% of them, and that isn't added. The few drawn atoms leave the zero of the shifts with a hole unsure by about 0.04 eV, or 8% of a shift of 0.5 eV. In five defects' cells, a cutoff of 600 eV or four k-points moved r²SCAN's shifts by at most 0.01 eV, or 2% of their mean size. Between gases, such shifts were within about 5% of those of PySCF with all electrons, though each metal had only two or three gases. No larger cell was tried, and no second code has repeated a film. Against hydroxyls' measured O 1s shifts in eight crystalline hydroxides and oxyhydroxides, r²SCAN's were 14% (0.16 eV) off on average, mostly too small, which passes our bar of 25%. LAK's and HSE06's were 12% off. In amorphous InGaZnO₄, ZnGa₂O₄ and ZnAl₂O₄, seven separations of O 1s from a metal's line, less the same in that metal's own oxide, were 92% (0.23 eV) off in r²SCAN, which misses that bar, though the sources themselves scatter by 0.1 to 0.3 eV. The shifts of metal–metal bonds in GaSe and InSe had the right sign and were 33% too small, but are too few for a test. No shift at a vacancy or a hydride was checked. Sites with no such form, which can be most of them, give no value. Two sites that lead to one form count once, and a quantity is over those that have it in all its methods. The methods share their atoms, so they can agree on a difference that is only the sample's scatter."], "members": [{"member": "In:Ga:Zn = 2:1:0, cooled at 10 K/ps", "note": "Over 32 values, with a standard error of about 0.21. In 32, the form is of a sort that usually isn't the lowest at this charge. In 13, the form leaves a lasting rearrangement of the film. In 2, the form relaxes to another structure in HSE06.", "r²SCAN": -0.59}, {"member": "In:Ga:Zn = 2:1:1, cooled at 10 K/ps", "note": "Over 32 values, with a standard error of about 0.10. In 9, the form leaves a lasting rearrangement of the film. In 32, the form is of a sort that usually isn't the lowest at this charge. In 1, the form relaxes to another structure in HSE06."}, {"member": "In:Ga:Zn = 4:2:3, cooled at 10 K/ps", "note": "Over 24 values, with a standard error of about 0.17. In 24, the form is of a sort that usually isn't the lowest at this charge. In 7, the form leaves a lasting rearrangement of the film."}, {"member": "In:Ga:Zn = 2:1:2, cooled at 10 K/ps", "note": "Over 28 values, with a standard error of about 0.20. In 28, the form is of a sort that usually isn't the lowest at this charge. In 8, the form leaves a lasting rearrangement of the film. In 1, the form relaxes to another structure in HSE06."}, {"member": "In:Ga:Zn = 2:1:3, cooled at 10 K/ps", "note": "Over 28 values, with a standard error of about 0.09. In 13, the form leaves a lasting rearrangement of the film. In 28, the form is of a sort that usually isn't the lowest at this charge. In 1, the form relaxes to another structure in HSE06. In 1, the form lies over another that a wider search found at its site.", "r²SCAN": 0.07}]}, {"quantity": "the mean over a film of the Zn 2p shift of the most changed metal within 4 Å at charge +1, with the hole, in eV", "methods_and_checks": ["Plane-wave PAW DFT in VASP 6.6.1, with the potentials In_d, Ga_d_GW, Zn, O and H, at 450 eV, in a periodic amorphous cell of about 72 metal atoms, made self-consistent at the one k-point (¼, ¼, ¼). Each run begins with a rough one in PBEsol, which in a charged cell gives a BRMIX warning, as it starts from neutral atoms. Every run is a single point at a structure that r²SCAN relaxed in our DFT code, in a cell that a learned potential had quenched. A defect's structure is a minimum from a search about one site. It needn't be the lowest there, nor its charge the stable one. The cell has one defect for about 100 O, and a uniform background cancels any charge. Its O are matched to the perfect film's by the least movement, which also names any vacant site, and a distance from the defect is from the nearest of that site and its H. r²SCAN and LAK are meta-GGAs, and HSE06 is a screened hybrid. A shift is a core electron's binding energy, as XPS sees it, less its element's mean in the perfect cell. An initial-state shift has no hole, and is that of the depth of r²SCAN's 1s level, for the metals too. A shift with the hole comes from the cost in total energy of taking an electron from one atom's O 1s, In 3d, Ga 2p or Zn 2p shell and out of the cell, while the valence electrons relax, without spin, and the atoms and the other core electrons are held. That cost less the 1s level's depth is set against its mean over eight O, or two atoms of that metal, drawn at random from the perfect cell, and the difference is added to the initial-state shift. A defect's cell is aligned with the perfect one on the levels of the half of the atoms that lie furthest from the defect. The atoms described are any hydroxyl's O, the nearest metal to any H on metal and, where electrons are trapped, the nearby metal or pair of metals whose spheres gain most s electrons in r²SCAN. Beside an H, those must also match the metals that hold the electrons in our DFT code. If that leaves no O or no metal, the most changed one is added, which is that within 4 Å whose 1s level the defect moves most, up or down. In, Ga and Zn count as bonded to O within 2.65, 2.35 and 2.5 Å, and to H within 2.45, 2.2 and 2.25, and H to O within 1.3. An initial-state shift can have the wrong sign beside a defect: in our first 450 or so defects, r²SCAN's hole added 0.4 to 1.0 eV at a hydroxyl, and took 0.3 to 1.0 eV from a metal with trapped electrons, 0.2 ± 0.1 from a hydride's metal and 0.1 ± 0.2 from an O beside a vacancy. Beside a charged defect that was alone, with no free carriers, the shifts would be roughly 0.2 eV higher for each positive charge and lower for each negative one, which can be 100% of them, and that isn't added. The few drawn atoms leave the zero of the shifts with a hole unsure by about 0.04 eV, or 8% of a shift of 0.5 eV. In five defects' cells, a cutoff of 600 eV or four k-points moved r²SCAN's shifts by at most 0.01 eV, or 2% of their mean size. Between gases, such shifts were within about 5% of those of PySCF with all electrons, though each metal had only two or three gases. No larger cell was tried, and no second code has repeated a film. Against hydroxyls' measured O 1s shifts in eight crystalline hydroxides and oxyhydroxides, r²SCAN's were 14% (0.16 eV) off on average, mostly too small, which passes our bar of 25%. LAK's and HSE06's were 12% off. In amorphous InGaZnO₄, ZnGa₂O₄ and ZnAl₂O₄, seven separations of O 1s from a metal's line, less the same in that metal's own oxide, were 92% (0.23 eV) off in r²SCAN, which misses that bar, though the sources themselves scatter by 0.1 to 0.3 eV. The shifts of metal–metal bonds in GaSe and InSe had the right sign and were 33% too small, but are too few for a test. No shift at a vacancy or a hydride was checked. Sites with no such form, which can be most of them, give no value. Two sites that lead to one form count once, and a quantity is over those that have it in all its methods. The methods share their atoms, so they can agree on a difference that is only the sample's scatter."], "members": [{"member": "In:Ga:Zn = 2:1:1, cooled at 10 K/ps", "note": "Over 7 values, with a standard error of about 0.09. In 2, the form leaves a lasting rearrangement of the film. In 1, the form relaxes to another structure in HSE06.", "r²SCAN": 0.23, "LAK": 0.24, "HSE06": 0.25}, {"member": "In:Ga:Zn = 4:2:3, cooled at 10 K/ps", "note": "Over 11 values, with a standard error of about 0.07. In 2, the form lies over another that a wider search found at its site. In 3, the form leaves a lasting rearrangement of the film.", "r²SCAN": 0.3}, {"member": "In:Ga:Zn = 2:1:2, cooled at 10 K/ps", "note": "Over 14 values, with a standard error of about 0.10. In 2, the form lies over another that a wider search found at its site. In 1, the form relaxes to another structure in HSE06. In 3, the form leaves a lasting rearrangement of the film.", "r²SCAN": 0.05, "LAK": 0.04, "HSE06": 0.05}, {"member": "In:Ga:Zn = 2:1:3, cooled at 10 K/ps", "note": "Over 13 values, with a standard error of about 0.06. In 1, the form lies over another that a wider search found at its site. In 8, the form leaves a lasting rearrangement of the film.", "r²SCAN": 0.17}]}, {"quantity": "the mean over a film of the Zn 2p shift of the nearest metal to an H on metal at charge −1, with the hole, in eV", "methods_and_checks": ["Plane-wave PAW DFT in VASP 6.6.1, with the potentials In_d, Ga_d_GW, Zn, O and H, at 450 eV, in a periodic amorphous cell of about 72 metal atoms, made self-consistent at the one k-point (¼, ¼, ¼). Each run begins with a rough one in PBEsol, which in a charged cell gives a BRMIX warning, as it starts from neutral atoms. Every run is a single point at a structure that r²SCAN relaxed in our DFT code, in a cell that a learned potential had quenched. A defect's structure is a minimum from a search about one site. It needn't be the lowest there, nor its charge the stable one. The cell has one defect for about 100 O, and a uniform background cancels any charge. Its O are matched to the perfect film's by the least movement, which also names any vacant site, and a distance from the defect is from the nearest of that site and its H. r²SCAN and LAK are meta-GGAs, and HSE06 is a screened hybrid. A shift is a core electron's binding energy, as XPS sees it, less its element's mean in the perfect cell. An initial-state shift has no hole, and is that of the depth of r²SCAN's 1s level, for the metals too. A shift with the hole comes from the cost in total energy of taking an electron from one atom's O 1s, In 3d, Ga 2p or Zn 2p shell and out of the cell, while the valence electrons relax, without spin, and the atoms and the other core electrons are held. That cost less the 1s level's depth is set against its mean over eight O, or two atoms of that metal, drawn at random from the perfect cell, and the difference is added to the initial-state shift. A defect's cell is aligned with the perfect one on the levels of the half of the atoms that lie furthest from the defect. The atoms described are any hydroxyl's O, the nearest metal to any H on metal and, where electrons are trapped, the nearby metal or pair of metals whose spheres gain most s electrons in r²SCAN. Beside an H, those must also match the metals that hold the electrons in our DFT code. If that leaves no O or no metal, the most changed one is added, which is that within 4 Å whose 1s level the defect moves most, up or down. In, Ga and Zn count as bonded to O within 2.65, 2.35 and 2.5 Å, and to H within 2.45, 2.2 and 2.25, and H to O within 1.3. An initial-state shift can have the wrong sign beside a defect: in our first 450 or so defects, r²SCAN's hole added 0.4 to 1.0 eV at a hydroxyl, and took 0.3 to 1.0 eV from a metal with trapped electrons, 0.2 ± 0.1 from a hydride's metal and 0.1 ± 0.2 from an O beside a vacancy. Beside a charged defect that was alone, with no free carriers, the shifts would be roughly 0.2 eV higher for each positive charge and lower for each negative one, which can be 100% of them, and that isn't added. The few drawn atoms leave the zero of the shifts with a hole unsure by about 0.04 eV, or 8% of a shift of 0.5 eV. In five defects' cells, a cutoff of 600 eV or four k-points moved r²SCAN's shifts by at most 0.01 eV, or 2% of their mean size. Between gases, such shifts were within about 5% of those of PySCF with all electrons, though each metal had only two or three gases. No larger cell was tried, and no second code has repeated a film. Against hydroxyls' measured O 1s shifts in eight crystalline hydroxides and oxyhydroxides, r²SCAN's were 14% (0.16 eV) off on average, mostly too small, which passes our bar of 25%. LAK's and HSE06's were 12% off. In amorphous InGaZnO₄, ZnGa₂O₄ and ZnAl₂O₄, seven separations of O 1s from a metal's line, less the same in that metal's own oxide, were 92% (0.23 eV) off in r²SCAN, which misses that bar, though the sources themselves scatter by 0.1 to 0.3 eV. The shifts of metal–metal bonds in GaSe and InSe had the right sign and were 33% too small, but are too few for a test. No shift at a vacancy or a hydride was checked. Sites with no such form, which can be most of them, give no value. Two sites that lead to one form count once, and a quantity is over those that have it in all its methods. The methods share their atoms, so they can agree on a difference that is only the sample's scatter."], "members": [{"member": "In:Ga:Zn = 2:1:1, cooled at 10 K/ps", "note": "Over 10 values, with a standard error of about 0.07. In 10, the form is of a sort that usually isn't the lowest at this charge. In 3, the form leaves a lasting rearrangement of the film.", "r²SCAN": -0.09, "HSE06": -0.12}, {"member": "In:Ga:Zn = 4:2:3, cooled at 10 K/ps", "note": "Over 8 values, with a standard error of about 0.06. In 8, the form is of a sort that usually isn't the lowest at this charge. In 4, the form leaves a lasting rearrangement of the film.", "r²SCAN": -0.01, "LAK": -0.03, "HSE06": -0.05}, {"member": "In:Ga:Zn = 2:1:2, cooled at 10 K/ps", "note": "Over 16 values, with a standard error of about 0.08. In 16, the form is of a sort that usually isn't the lowest at this charge. In 4, the form leaves a lasting rearrangement of the film.", "r²SCAN": -0.07, "LAK": -0.12, "HSE06": -0.1}, {"member": "In:Ga:Zn = 2:1:3, cooled at 10 K/ps", "note": "Over 17 values, with a standard error of about 0.08. In 17, the form is of a sort that usually isn't the lowest at this charge. In 1, the form relaxes to another structure in HSE06. In 8, the form leaves a lasting rearrangement of the film.", "r²SCAN": 0.11, "LAK": 0.08, "HSE06": 0.1}]}, {"quantity": "the mean over a film of the Zn 2p shift of a metal with a share of the trapped electrons at charge −1 (with two electrons trapped on metals), with the hole, in eV", "methods_and_checks": ["Plane-wave PAW DFT in VASP 6.6.1, with the potentials In_d, Ga_d_GW, Zn, O and H, at 450 eV, in a periodic amorphous cell of about 72 metal atoms, made self-consistent at the one k-point (¼, ¼, ¼). Each run begins with a rough one in PBEsol, which in a charged cell gives a BRMIX warning, as it starts from neutral atoms. Every run is a single point at a structure that r²SCAN relaxed in our DFT code, in a cell that a learned potential had quenched. A defect's structure is a minimum from a search about one site. It needn't be the lowest there, nor its charge the stable one. The cell has one defect for about 100 O, and a uniform background cancels any charge. Its O are matched to the perfect film's by the least movement, which also names any vacant site, and a distance from the defect is from the nearest of that site and its H. r²SCAN and LAK are meta-GGAs, and HSE06 is a screened hybrid. A shift is a core electron's binding energy, as XPS sees it, less its element's mean in the perfect cell. An initial-state shift has no hole, and is that of the depth of r²SCAN's 1s level, for the metals too. A shift with the hole comes from the cost in total energy of taking an electron from one atom's O 1s, In 3d, Ga 2p or Zn 2p shell and out of the cell, while the valence electrons relax, without spin, and the atoms and the other core electrons are held. That cost less the 1s level's depth is set against its mean over eight O, or two atoms of that metal, drawn at random from the perfect cell, and the difference is added to the initial-state shift. A defect's cell is aligned with the perfect one on the levels of the half of the atoms that lie furthest from the defect. The atoms described are any hydroxyl's O, the nearest metal to any H on metal and, where electrons are trapped, the nearby metal or pair of metals whose spheres gain most s electrons in r²SCAN. Beside an H, those must also match the metals that hold the electrons in our DFT code. If that leaves no O or no metal, the most changed one is added, which is that within 4 Å whose 1s level the defect moves most, up or down. In, Ga and Zn count as bonded to O within 2.65, 2.35 and 2.5 Å, and to H within 2.45, 2.2 and 2.25, and H to O within 1.3. An initial-state shift can have the wrong sign beside a defect: in our first 450 or so defects, r²SCAN's hole added 0.4 to 1.0 eV at a hydroxyl, and took 0.3 to 1.0 eV from a metal with trapped electrons, 0.2 ± 0.1 from a hydride's metal and 0.1 ± 0.2 from an O beside a vacancy. Beside a charged defect that was alone, with no free carriers, the shifts would be roughly 0.2 eV higher for each positive charge and lower for each negative one, which can be 100% of them, and that isn't added. The few drawn atoms leave the zero of the shifts with a hole unsure by about 0.04 eV, or 8% of a shift of 0.5 eV. In five defects' cells, a cutoff of 600 eV or four k-points moved r²SCAN's shifts by at most 0.01 eV, or 2% of their mean size. Between gases, such shifts were within about 5% of those of PySCF with all electrons, though each metal had only two or three gases. No larger cell was tried, and no second code has repeated a film. Against hydroxyls' measured O 1s shifts in eight crystalline hydroxides and oxyhydroxides, r²SCAN's were 14% (0.16 eV) off on average, mostly too small, which passes our bar of 25%. LAK's and HSE06's were 12% off. In amorphous InGaZnO₄, ZnGa₂O₄ and ZnAl₂O₄, seven separations of O 1s from a metal's line, less the same in that metal's own oxide, were 92% (0.23 eV) off in r²SCAN, which misses that bar, though the sources themselves scatter by 0.1 to 0.3 eV. The shifts of metal–metal bonds in GaSe and InSe had the right sign and were 33% too small, but are too few for a test. No shift at a vacancy or a hydride was checked. Sites with no such form, which can be most of them, give no value. Two sites that lead to one form count once, and a quantity is over those that have it in all its methods. The methods share their atoms, so they can agree on a difference that is only the sample's scatter."], "members": [{"member": "In:Ga:Zn = 4:2:3, cooled at 10 K/ps", "note": "Over 5 values, with a standard error of about 0.14. In 4, the form is shallow in r²SCAN, and may ionise in a larger cell. In 2, the form leaves a lasting rearrangement of the film. In 5, the form is of a sort that in HSE06 is almost never as stable as charge +1, except in Ga-rich films with no In. In 1, the form lies over another that a wider search found at its site.", "r²SCAN": -0.08}, {"member": "In:Ga:Zn = 2:1:2, cooled at 10 K/ps", "note": "Over 13 values, with a standard error of about 0.11. In 8, the form is shallow in r²SCAN, and may ionise in a larger cell. In 13, the form is of a sort that in HSE06 is almost never as stable as charge +1, except in Ga-rich films with no In. In 9, the form leaves a lasting rearrangement of the film. In 2, the form lies over another that a wider search found at its site.", "r²SCAN": -0.14, "LAK": -0.22, "HSE06": -0.22}, {"member": "In:Ga:Zn = 2:1:3, cooled at 10 K/ps", "note": "Over 12 values, with a standard error of about 0.07. In 9, the form is shallow in r²SCAN, and may ionise in a larger cell. In 6, the form leaves a lasting rearrangement of the film. In 12, the form is of a sort that in HSE06 is almost never as stable as charge +1, except in Ga-rich films with no In. In 2, the form lies over another that a wider search found at its site.", "r²SCAN": -0.12, "HSE06": -0.2}]}]}